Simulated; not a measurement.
{"material": "Cd in Co at 700 K", "family": "solutes at the grain boundaries of liners, plugs and other chip metals", "design": {"metal": "Co", "solute": "Cd", "kelvin": 700}, "subject": "A solute's segregation to high-angle grain boundaries of a metal", "method": "The DFT code: r²SCAN with PAW at 420 eV and Gaussian smearing of 0.2 eV, extrapolated to none, with spin where the host is Co, and a starting spin on solutes that may keep one. One solute lies in a crystal of 96 to 128 atoms, or at one of three high-angle boundaries in a periodic bicrystal of 80 to 112. The learned potential PET-OMat (or PET-MAD, for Ti, and for O and F in Co, Mo and W) picks up to four sites at each, and DFT relaxes them. The boundaries' widths, the harmonic vibrations and the thermal expansion come from such a potential. White and Coghlan's isotherm combines the sites. Each energy is corrected, from DFT's stress, for the strain that the cell would release if the grain could swell or the boundary widen. The boundary's stiffness is the potential's.", "check_against_measurements": {"summary": "No usable free energy of one solute was found measured in any of these metals, so the checks are on others. On fourteen pairs in Cu, Ni, Al, Pt and Nb, the change between two solutes was 0.28 eV off, against 0.46 for predicting no change, and on ten in Fe it was 0.55 against 0.35, mostly since P and S were 1.1 and 0.7 eV too strong, with nearly every large change in the right direction. The measured values were about 0.6 of ours, so the error grows with the strength. Four pairs in hcp metals were checked, which is too few for a verdict. Ca and Y in Mg (−0.37 and −0.25 eV) were near the −0.32 and −0.27 that we derived from single boundaries' profiles (Mouhib 2024, whose own value from the peak is about −0.16, and Robson 2016). Co and Cr in Zr were too strong by 1.2 and 0.5 eV, against tracer diffusion's −0.07 and 0 (Corvalán Moya 2007), and the cause is unchecked. In an as-grown Ru film, which needn't be at equilibrium, one impurity that segregates in our calculation wasn't enriched at the boundaries (Wang and co-workers). Nothing checks the deepest site or the added volume, and the clean boundaries' energies, which the reports print, failed a check against hot metals, by threefold in W and Mo.", "properties": {"free energy of segregation to the boundaries": {"bar": "unchecked", "least_change_taken_as_resolved": "0.7 eV"}}, "failed": {"a clean boundary's energy": "an error in a change of 0.60 in the logarithm, against a bar of 0.30 and 0.50 for predicting no change"}}, "limits": "Three ordered boundaries stand for a polycrystal's. The sites fill independently, so solutes neither attract nor repel one another, beyond their own images 5 to 10 Å away. Whether the solute would dissolve or precipitate isn't tested. A site is set aside if the boundary rebuilds around it and stays so without the solute. In the small cell one grain can slide about 1 Å towards a solute. Such sites are kept, and their number is rough. A solute with no preference comes out near −0.05 eV, since the sites that are counted can make several monolayers. The boundaries in Ti, hcp Co and Au include twins or other boundaries of low energy, since some that are more general rebuild in the potential. r²SCAN in the DFT code gives hcp Co a fault of −75 mJ/m², against a measured 27 (Korner 1983), and magnetises Pd, which is held nonmagnetic here. The causes are unchecked. A solute with spin starts from one state in each cell, and no lower one is sought. In test cells of non-magnetic metals, of which only Cu's had a grain boundary, other starts lowered none by more than 0.13 eV, except Co in Au (0.7 eV). At the twist boundaries of Ti and hcp Co, the k-mesh lacks some of the cell's symmetry along its long axis, which the DFT code may warn of. The effect wasn't measured.", "values": [{"property": "volume that one dissolved atom adds", "value": 8.011, "unit": "Å³"}, {"property": "free energy of segregation to the boundaries", "value": -0.892, "unit": "eV"}, {"property": "segregation energy at the deepest site that was calculated", "value": -1.333, "unit": "eV"}], "free_energy_of_segregation_eV_by_kelvin": {"400": -0.884, "500": -0.892, "600": -0.893, "700": -0.892, "800": -0.889, "900": -0.887}, "report": "Co is fcc here, with a = 3.514 Å and a bulk modulus of 210 GPa, and is ferromagnetic, with 1.95 µB an atom.\nIn the grain, Cd (in place of one Co, 12 neighbours at 2.58 Å and the next at 3.50) changes the volume by +8.01 Å³, or +74% of one Co atom's. The learned potential PET-OMat relaxed that cell, and r²SCAN relaxed it further.\nThe energy to move one Cd from the grain to each site, without vibrations, so that a negative one attracts it. The learned potential PET-OMat picked and first relaxed these sites, and r²SCAN in the DFT code relaxed them further wherever its forces asked for that. A site's number names a place in that clean boundary, and is the same for every solute in this metal. Its count can take in other sites that are nearly alike.\n  Σ5(210) tilt, clean 1.48 J/m² at 0 K:\n    -1.12 eV, counted as 7.2 sites/nm² (in place of one Co, 0.0 Å from site 3, 12 neighbours at 2.66–2.70 Å and the next at 3.47)\n    -0.79 eV, counted as 14.5 sites/nm² (in place of one Co, 0.4 Å from site 2, 12 neighbours at 2.55–2.99 Å and the next at 3.18)\n  Σ5(310) tilt, clean 1.42 J/m² at 0 K:\n    -1.33 eV, counted as 5.1 sites/nm² (in place of one Co, 0.1 Å from site 2, 14 neighbours at 2.64–2.83 Å and the next at 3.50)\n  Σ5(100) twist, clean 1.22 J/m² at 0 K:\n    -0.85 eV, counted as 6.5 sites/nm² (in place of one Co, with the grains slid, 12 neighbours at 2.63–2.68 Å and the next at 3.40)\nTo the three boundaries together, at 700 K and a quarter of a monolayer, the free energy of segregation is -0.89 eV. It would be -0.88 without the vibrations and thermal expansion, which are the learned potential's, on the structures that it relaxed.", "cells": [{"cell": "clean grain", "dft_version": "0.2.0", "k_mesh": [6, 6, 6], "energy_eV": -554207.6411889852, "stress_GPa": [[0.1289, 0.0, -0.0], [0.0, 0.1289, 0.0], [-0.0, 0.0, 0.1289]], "total_site_moment_bohr_magnetons": 210.28, "start_made_by": "the ideal lattice", "start_angstrom": {"symbols": ["Co", "Co", "Co", "Co", "Co", "Co", "Co", "Co", "Co", "Co", "Co", "Co", "Co", "Co", "Co", "Co", "Co", "Co", "Co", "Co", "Co", "Co", "Co", "Co", "Co", "Co", "Co", "Co", "Co", "Co", "Co", "Co", "Co", "Co", "Co", "Co", "Co", "Co", "Co", "Co", "Co", "Co", "Co", "Co", "Co", "Co", "Co", "Co", "Co", "Co", "Co", "Co", "Co", "Co", "Co", "Co", "Co", "Co", "Co", "Co", "Co", "Co", "Co", "Co", "Co", "Co", "Co", "Co", "Co", "Co", "Co", "Co", "Co", "Co", "Co", "Co", "Co", "Co", "Co", "Co", "Co", "Co", "Co", "Co", "Co", "Co", "Co", "Co", "Co", "Co", "Co", "Co", "Co", "Co", "Co", "Co", "Co", "Co", "Co", "Co", "Co", "Co", "Co", "Co", "Co", "Co", "Co", "Co"], "cell": [[10.5414, 0.0, 0.0], [0.0, 10.5414, 0.0], [0.0, 0.0, 10.5414]], "positions": [[0.0, 0.0, 0.0], [0.0, 1.7569, 1.7569], [1.7569, 0.0, 1.7569], [1.7569, 1.7569, 0.0], [0.0, 0.0, 3.5138], [0.0, 1.7569, 5.2707], [1.7569, 0.0, 5.2707], [1.7569, 1.7569, 3.5138], [0.0, 0.0, 7.0276], [0.0, 1.7569, 8.7845], [1.7569, 0.0, 8.7845], [1.7569, 1.7569, 7.0276], [0.0, 3.5138, 0.0], [0.0, 5.2707, 1.7569], [1.7569, 3.5138, 1.7569], [1.7569, 5.2707, 0.0], [0.0, 3.5138, 3.5138], [0.0, 5.2707, 5.2707], [1.7569, 3.5138, 5.2707], [1.7569, 5.2707, 3.5138], [0.0, 3.5138, 7.0276], [0.0, 5.2707, 8.7845], [1.7569, 3.5138, 8.7845], [1.7569, 5.2707, 7.0276], [0.0, 7.0276, 0.0], [0.0, 8.7845, 1.7569], [1.7569, 7.0276, 1.7569], [1.7569, 8.7845, 0.0], [0.0, 7.0276, 3.5138], [0.0, 8.7845, 5.2707], [1.7569, 7.0276, 5.2707], [1.7569, 8.7845, 3.5138], [0.0, 7.0276, 7.0276], [0.0, 8.7845, 8.7845], [1.7569, 7.0276, 8.7845], [1.7569, 8.7845, 7.0276], [3.5138, 0.0, 0.0], [3.5138, 1.7569, 1.7569], [5.2707, 0.0, 1.7569], [5.2707, 1.7569, 0.0], [3.5138, 0.0, 3.5138], [3.5138, 1.7569, 5.2707], [5.2707, 0.0, 5.2707], [5.2707, 1.7569, 3.5138], [3.5138, 0.0, 7.0276], [3.5138, 1.7569, 8.7845], [5.2707, 0.0, 8.7845], [5.2707, 1.7569, 7.0276], [3.5138, 3.5138, 0.0], [3.5138, 5.2707, 1.7569], [5.2707, 3.5138, 1.7569], [5.2707, 5.2707, 0.0], [3.5138, 3.5138, 3.5138], [3.5138, 5.2707, 5.2707], [5.2707, 3.5138, 5.2707], [5.2707, 5.2707, 3.5138], [3.5138, 3.5138, 7.0276], [3.5138, 5.2707, 8.7845], [5.2707, 3.5138, 8.7845], [5.2707, 5.2707, 7.0276], [3.5138, 7.0276, 0.0], [3.5138, 8.7845, 1.7569], [5.2707, 7.0276, 1.7569], [5.2707, 8.7845, 0.0], [3.5138, 7.0276, 3.5138], [3.5138, 8.7845, 5.2707], [5.2707, 7.0276, 5.2707], [5.2707, 8.7845, 3.5138], [3.5138, 7.0276, 7.0276], [3.5138, 8.7845, 8.7845], [5.2707, 7.0276, 8.7845], [5.2707, 8.7845, 7.0276], [7.0276, 0.0, 0.0], [7.0276, 1.7569, 1.7569], [8.7845, 0.0, 1.7569], [8.7845, 1.7569, 0.0], [7.0276, 0.0, 3.5138], [7.0276, 1.7569, 5.2707], [8.7845, 0.0, 5.2707], [8.7845, 1.7569, 3.5138], [7.0276, 0.0, 7.0276], [7.0276, 1.7569, 8.7845], [8.7845, 0.0, 8.7845], [8.7845, 1.7569, 7.0276], [7.0276, 3.5138, 0.0], [7.0276, 5.2707, 1.7569], [8.7845, 3.5138, 1.7569], [8.7845, 5.2707, 0.0], [7.0276, 3.5138, 3.5138], [7.0276, 5.2707, 5.2707], [8.7845, 3.5138, 5.2707], [8.7845, 5.2707, 3.5138], [7.0276, 3.5138, 7.0276], [7.0276, 5.2707, 8.7845], [8.7845, 3.5138, 8.7845], [8.7845, 5.2707, 7.0276], [7.0276, 7.0276, 0.0], [7.0276, 8.7845, 1.7569], [8.7845, 7.0276, 1.7569], [8.7845, 8.7845, 0.0], [7.0276, 7.0276, 3.5138], [7.0276, 8.7845, 5.2707], [8.7845, 7.0276, 5.2707], [8.7845, 8.7845, 3.5138], [7.0276, 7.0276, 7.0276], [7.0276, 8.7845, 8.7845], [8.7845, 7.0276, 8.7845], [8.7845, 8.7845, 7.0276]]}, "relaxed_by_dft_angstrom": {"symbols": ["Co", "Co", "Co", "Co", "Co", "Co", "Co", "Co", "Co", "Co", "Co", "Co", "Co", "Co", "Co", "Co", "Co", "Co", "Co", "Co", "Co", "Co", "Co", "Co", "Co", "Co", "Co", "Co", "Co", "Co", "Co", "Co", "Co", "Co", "Co", "Co", "Co", "Co", "Co", "Co", "Co", "Co", "Co", "Co", "Co", "Co", "Co", "Co", "Co", "Co", "Co", "Co", "Co", "Co", "Co", "Co", "Co", "Co", "Co", "Co", "Co", "Co", "Co", "Co", "Co", "Co", "Co", "Co", "Co", "Co", "Co", "Co", "Co", "Co", "Co", "Co", "Co", "Co", "Co", "Co", "Co", "Co", "Co", "Co", "Co", "Co", "Co", "Co", "Co", "Co", "Co", "Co", "Co", "Co", "Co", "Co", "Co", "Co", "Co", "Co", "Co", "Co", "Co", "Co", "Co", "Co", "Co", "Co"], "cell": [[10.5414, 0.0, 0.0], [0.0, 10.5414, 0.0], [0.0, 0.0, 10.5414]], "positions": [[0.0, 0.0, 0.0], [0.0, 1.7569, 1.7569], [1.7569, 0.0, 1.7569], [1.7569, 1.7569, 0.0], [0.0, 0.0, 3.5138], [0.0, 1.7569, 5.2707], [1.7569, 0.0, 5.2707], [1.7569, 1.7569, 3.5138], [0.0, 0.0, 7.0276], [0.0, 1.7569, 8.7845], [1.7569, 0.0, 8.7845], [1.7569, 1.7569, 7.0276], [0.0, 3.5138, 0.0], [0.0, 5.2707, 1.7569], [1.7569, 3.5138, 1.7569], [1.7569, 5.2707, 0.0], [0.0, 3.5138, 3.5138], [0.0, 5.2707, 5.2707], [1.7569, 3.5138, 5.2707], [1.7569, 5.2707, 3.5138], [0.0, 3.5138, 7.0276], [0.0, 5.2707, 8.7845], [1.7569, 3.5138, 8.7845], [1.7569, 5.2707, 7.0276], [0.0, 7.0276, 0.0], [0.0, 8.7845, 1.7569], [1.7569, 7.0276, 1.7569], [1.7569, 8.7845, 0.0], [0.0, 7.0276, 3.5138], [0.0, 8.7845, 5.2707], [1.7569, 7.0276, 5.2707], [1.7569, 8.7845, 3.5138], [0.0, 7.0276, 7.0276], [0.0, 8.7845, 8.7845], [1.7569, 7.0276, 8.7845], [1.7569, 8.7845, 7.0276], [3.5138, 0.0, 0.0], [3.5138, 1.7569, 1.7569], [5.2707, 0.0, 1.7569], [5.2707, 1.7569, 0.0], [3.5138, 0.0, 3.5138], [3.5138, 1.7569, 5.2707], [5.2707, 0.0, 5.2707], [5.2707, 1.7569, 3.5138], [3.5138, 0.0, 7.0276], [3.5138, 1.7569, 8.7845], [5.2707, 0.0, 8.7845], [5.2707, 1.7569, 7.0276], [3.5138, 3.5138, 0.0], [3.5138, 5.2707, 1.7569], [5.2707, 3.5138, 1.7569], [5.2707, 5.2707, 0.0], [3.5138, 3.5138, 3.5138], [3.5138, 5.2707, 5.2707], [5.2707, 3.5138, 5.2707], [5.2707, 5.2707, 3.5138], [3.5138, 3.5138, 7.0276], [3.5138, 5.2707, 8.7845], [5.2707, 3.5138, 8.7845], [5.2707, 5.2707, 7.0276], [3.5138, 7.0276, 0.0], [3.5138, 8.7845, 1.7569], [5.2707, 7.0276, 1.7569], [5.2707, 8.7845, 0.0], [3.5138, 7.0276, 3.5138], [3.5138, 8.7845, 5.2707], [5.2707, 7.0276, 5.2707], [5.2707, 8.7845, 3.5138], [3.5138, 7.0276, 7.0276], [3.5138, 8.7845, 8.7845], [5.2707, 7.0276, 8.7845], [5.2707, 8.7845, 7.0276], [7.0276, 0.0, 0.0], [7.0276, 1.7569, 1.7569], [8.7845, 0.0, 1.7569], [8.7845, 1.7569, 0.0], [7.0276, 0.0, 3.5138], [7.0276, 1.7569, 5.2707], [8.7845, 0.0, 5.2707], [8.7845, 1.7569, 3.5138], [7.0276, 0.0, 7.0276], [7.0276, 1.7569, 8.7845], [8.7845, 0.0, 8.7845], [8.7845, 1.7569, 7.0276], [7.0276, 3.5138, 0.0], [7.0276, 5.2707, 1.7569], [8.7845, 3.5138, 1.7569], [8.7845, 5.2707, 0.0], [7.0276, 3.5138, 3.5138], [7.0276, 5.2707, 5.2707], [8.7845, 3.5138, 5.2707], [8.7845, 5.2707, 3.5138], [7.0276, 3.5138, 7.0276], [7.0276, 5.2707, 8.7845], [8.7845, 3.5138, 8.7845], [8.7845, 5.2707, 7.0276], [7.0276, 7.0276, 0.0], [7.0276, 8.7845, 1.7569], [8.7845, 7.0276, 1.7569], [8.7845, 8.7845, 0.0], [7.0276, 7.0276, 3.5138], [7.0276, 8.7845, 5.2707], [8.7845, 7.0276, 5.2707], [8.7845, 8.7845, 3.5138], [7.0276, 7.0276, 7.0276], [7.0276, 8.7845, 8.7845], [8.7845, 7.0276, 8.7845], [8.7845, 8.7845, 7.0276]]}}, {"cell": "grain with one Cd", "site": "in place of one Co, 12 neighbours at 2.58 Å and the next at 3.50", "energy_from_the_grain_eV": 0.0, "dft_version": "0.2.0", "k_mesh": [6, 6, 6], "energy_eV": -557342.5829897702, "stress_GPa": [[-1.3066, -0.0, 0.0], [-0.0, -1.3066, -0.0], [0.0, -0.0, -1.3066]], "total_site_moment_bohr_magnetons": 207.66, "start_made_by": "relaxation in the learned potential PET-OMat", "start_angstrom": {"symbols": ["Cd", "Co", "Co", "Co", "Co", "Co", "Co", "Co", "Co", "Co", "Co", "Co", "Co", "Co", "Co", "Co", "Co", "Co", "Co", "Co", "Co", "Co", "Co", "Co", "Co", "Co", "Co", "Co", "Co", "Co", "Co", "Co", "Co", "Co", "Co", "Co", "Co", "Co", "Co", "Co", "Co", "Co", "Co", "Co", "Co", "Co", "Co", "Co", "Co", "Co", "Co", "Co", "Co", "Co", "Co", "Co", "Co", "Co", "Co", "Co", "Co", "Co", "Co", "Co", "Co", "Co", "Co", "Co", "Co", "Co", "Co", "Co", "Co", "Co", "Co", "Co", "Co", "Co", "Co", "Co", "Co", "Co", "Co", "Co", "Co", "Co", "Co", "Co", "Co", "Co", "Co", "Co", "Co", "Co", "Co", "Co", "Co", "Co", "Co", "Co", "Co", "Co", "Co", "Co", "Co", "Co", "Co", "Co"], "cell": [[10.5414, 0.0, 0.0], [0.0, 10.5414, 0.0], [0.0, 0.0, 10.5414]], "positions": [[0.001141, 0.002503, 0.005775], [0.001141, 1.843792, 1.847064], [1.84243, 0.002503, 1.847064], [1.84243, 1.843792, 0.005775], [0.001141, 0.002503, 3.50228], [0.001141, 1.756165, 5.276475], [1.754803, 0.002503, 5.276475], [1.768404, 1.769766, 3.532238], [0.001141, 0.002503, 7.05067], [0.001141, 1.843792, 8.705886], [1.84243, 0.002503, 8.705886], [1.768404, 1.769766, 7.020712], [0.001141, 3.499009, 0.005775], [0.001141, 5.273203, 1.759436], [1.768404, 3.528966, 1.773038], [1.754803, 5.273203, 0.005775], [0.001141, 3.530619, 3.533891], [0.001141, 5.273203, 5.276475], [1.762779, 3.524018, 5.276475], [1.762779, 5.273203, 3.52729], [0.001141, 3.530619, 7.019059], [0.001141, 5.273203, 8.793514], [1.768404, 3.528966, 8.779912], [1.762779, 5.273203, 7.02566], [0.001141, 7.047398, 0.005775], [0.001141, 8.702614, 1.847064], [1.768404, 7.01744, 1.773038], [1.84243, 8.702614, 0.005775], [0.001141, 7.015787, 3.533891], [0.001141, 8.790242, 5.276475], [1.762779, 7.022388, 5.276475], [1.768404, 8.77664, 3.532238], [0.001141, 7.015787, 7.019059], [0.001141, 8.702614, 8.705886], [1.768404, 7.01744, 8.779912], [1.768404, 8.77664, 7.020712], [3.497647, 0.002503, 0.005775], [3.527604, 1.769766, 1.773038], [5.271841, 0.002503, 1.759436], [5.271841, 1.756165, 0.005775], [3.529257, 0.002503, 3.533891], [3.522656, 1.764141, 5.276475], [5.271841, 0.002503, 5.276475], [5.271841, 1.764141, 3.52729], [3.529257, 0.002503, 7.019059], [3.527604, 1.769766, 8.779912], [5.271841, 0.002503, 8.793514], [5.271841, 1.764141, 7.02566], [3.529257, 3.530619, 0.005775], [3.522656, 5.273203, 1.767413], [5.271841, 3.524018, 1.767413], [5.271841, 5.273203, 0.005775], [3.520622, 3.521984, 3.525256], [3.518084, 5.273203, 5.276475], [5.271841, 3.519445, 5.276475], [5.271841, 5.273203, 3.522717], [3.520622, 3.521984, 7.027694], [3.522656, 5.273203, 8.785537], [5.271841, 3.524018, 8.785537], [5.271841, 5.273203, 7.030233], [3.529257, 7.015787, 0.005775], [3.527604, 8.77664, 1.773038], [5.271841, 7.022388, 1.767413], [5.271841, 8.790242, 0.005775], [3.520622, 7.024422, 3.525256], [3.522656, 8.782266, 5.276475], [5.271841, 7.026961, 5.276475], [5.271841, 8.782266, 3.52729], [3.520622, 7.024422, 7.027694], [3.527604, 8.77664, 8.779912], [5.271841, 7.022388, 8.785537], [5.271841, 8.782266, 7.02566], [7.046036, 0.002503, 0.005775], [7.016078, 1.769766, 1.773038], [8.701253, 0.002503, 1.847064], [8.701253, 1.843792, 0.005775], [7.014425, 0.002503, 3.533891], [7.021027, 1.764141, 5.276475], [8.78888, 0.002503, 5.276475], [8.775279, 1.769766, 3.532238], [7.014425, 0.002503, 7.019059], [7.016078, 1.769766, 8.779912], [8.701253, 0.002503, 8.705886], [8.775279, 1.769766, 7.020712], [7.014425, 3.530619, 0.005775], [7.021027, 5.273203, 1.767413], [8.775279, 3.528966, 1.773038], [8.78888, 5.273203, 0.005775], [7.02306, 3.521984, 3.525256], [7.025599, 5.273203, 5.276475], [8.780904, 3.524018, 5.276475], [8.780904, 5.273203, 3.52729], [7.02306, 3.521984, 7.027694], [7.021027, 5.273203, 8.785537], [8.775279, 3.528966, 8.779912], [8.780904, 5.273203, 7.02566], [7.014425, 7.015787, 0.005775], [7.016078, 8.77664, 1.773038], [8.775279, 7.01744, 1.773038], [8.701253, 8.702614, 0.005775], [7.02306, 7.024422, 3.525256], [7.021027, 8.782266, 5.276475], [8.780904, 7.022388, 5.276475], [8.775279, 8.77664, 3.532238], [7.02306, 7.024422, 7.027694], [7.016078, 8.77664, 8.779912], [8.775279, 7.01744, 8.779912], [8.775279, 8.77664, 7.020712]]}, "relaxed_by_dft_angstrom": {"symbols": ["Cd", "Co", "Co", "Co", "Co", "Co", "Co", "Co", "Co", "Co", "Co", "Co", "Co", "Co", "Co", "Co", "Co", "Co", "Co", "Co", "Co", "Co", "Co", "Co", "Co", "Co", "Co", "Co", "Co", "Co", "Co", "Co", "Co", "Co", "Co", "Co", "Co", "Co", "Co", "Co", "Co", "Co", "Co", "Co", "Co", "Co", "Co", "Co", "Co", "Co", "Co", "Co", "Co", "Co", "Co", "Co", "Co", "Co", "Co", "Co", "Co", "Co", "Co", "Co", "Co", "Co", "Co", "Co", "Co", "Co", "Co", "Co", "Co", "Co", "Co", "Co", "Co", "Co", "Co", "Co", "Co", "Co", "Co", "Co", "Co", "Co", "Co", "Co", "Co", "Co", "Co", "Co", "Co", "Co", "Co", "Co", "Co", "Co", "Co", "Co", "Co", "Co", "Co", "Co", "Co", "Co", "Co", "Co"], "cell": [[10.5414, 0.0, 0.0], [0.0, 10.5414, 0.0], [0.0, 0.0, 10.5414]], "positions": [[0.001141, 0.002503, 0.005775], [0.001141, 1.827764, 1.831036], [1.826402, 0.002503, 1.831036], [1.826402, 1.827764, 0.005775], [0.001141, 0.002503, 3.509765], [0.001141, 1.759071, 5.276475], [1.757709, 0.002503, 5.276475], [1.770055, 1.771417, 3.532515], [0.001141, 0.002503, 7.043185], [0.001141, 1.827764, 8.721914], [1.826402, 0.002503, 8.721914], [1.770055, 1.771417, 7.020435], [0.001141, 3.506493, 0.005775], [0.001141, 5.273203, 1.762343], [1.770055, 3.529243, 1.774689], [1.757709, 5.273203, 0.005775], [0.001141, 3.528791, 3.532063], [0.001141, 5.273203, 5.276475], [1.762847, 3.523194, 5.276475], [1.762847, 5.273203, 3.526466], [0.001141, 3.528791, 7.020887], [0.001141, 5.273203, 8.790607], [1.770055, 3.529243, 8.778261], [1.762847, 5.273203, 7.026484], [0.001141, 7.039913, 0.005775], [0.001141, 8.718642, 1.831036], [1.770055, 7.017163, 1.774689], [1.826402, 8.718642, 0.005775], [0.001141, 7.017615, 3.532063], [0.001141, 8.787335, 5.276475], [1.762847, 7.023212, 5.276475], [1.770055, 8.774989, 3.532515], [0.001141, 7.017615, 7.020887], [0.001141, 8.718642, 8.721914], [1.770055, 7.017163, 8.778261], [1.770055, 8.774989, 7.020435], [3.505132, 0.002503, 0.005775], [3.527882, 1.771417, 1.774689], [5.271841, 0.002503, 1.762343], [5.271841, 1.759071, 0.005775], [3.527429, 0.002503, 3.532063], [3.521832, 1.764209, 5.276475], [5.271841, 0.002503, 5.276475], [5.271841, 1.764209, 3.526466], [3.527429, 0.002503, 7.020887], [3.527882, 1.771417, 8.778261], [5.271841, 0.002503, 8.790607], [5.271841, 1.764209, 7.026484], [3.527429, 3.528791, 0.005775], [3.521832, 5.273203, 1.76748], [5.271841, 3.523194, 1.76748], [5.271841, 5.273203, 0.005775], [3.520203, 3.521565, 3.524837], [3.518629, 5.273203, 5.276475], [5.271841, 3.519991, 5.276475], [5.271841, 5.273203, 3.523263], [3.520203, 3.521565, 7.028113], [3.521832, 5.273203, 8.78547], [5.271841, 3.523194, 8.78547], [5.271841, 5.273203, 7.029687], [3.527429, 7.017615, 0.005775], [3.527882, 8.774989, 1.774689], [5.271841, 7.023212, 1.76748], [5.271841, 8.787335, 0.005775], [3.520203, 7.024841, 3.524837], [3.521832, 8.782198, 5.276475], [5.271841, 7.026415, 5.276475], [5.271841, 8.782198, 3.526466], [3.520203, 7.024841, 7.028113], [3.527882, 8.774989, 8.778261], [5.271841, 7.023212, 8.78547], [5.271841, 8.782198, 7.026484], [7.038551, 0.002503, 0.005775], [7.015801, 1.771417, 1.774689], [8.71728, 0.002503, 1.831036], [8.71728, 1.827764, 0.005775], [7.016253, 0.002503, 3.532063], [7.021851, 1.764209, 5.276475], [8.785973, 0.002503, 5.276475], [8.773627, 1.771417, 3.532515], [7.016253, 0.002503, 7.020887], [7.015801, 1.771417, 8.778261], [8.71728, 0.002503, 8.721914], [8.773627, 1.771417, 7.020435], [7.016253, 3.528791, 0.005775], [7.021851, 5.273203, 1.76748], [8.773627, 3.529243, 1.774689], [8.785973, 5.273203, 0.005775], [7.023479, 3.521565, 3.524837], [7.025053, 5.273203, 5.276475], [8.780836, 3.523194, 5.276475], [8.780836, 5.273203, 3.526466], [7.023479, 3.521565, 7.028113], [7.021851, 5.273203, 8.78547], [8.773627, 3.529243, 8.778261], [8.780836, 5.273203, 7.026484], [7.016253, 7.017615, 0.005775], [7.015801, 8.774989, 1.774689], [8.773627, 7.017163, 1.774689], [8.71728, 8.718642, 0.005775], [7.023479, 7.024841, 3.524837], [7.021851, 8.782198, 5.276475], [8.780836, 7.023212, 5.276475], [8.773627, 8.774989, 3.532515], [7.023479, 7.024841, 7.028113], [7.015801, 8.774989, 8.778261], [8.773627, 7.017163, 8.778261], [8.773627, 8.774989, 7.020435]]}}, {"cell": "clean Σ5(210) tilt boundary", "dft_version": "0.2.0", "k_mesh": [5, 4, 2], "energy_eV": -451566.4246210194, "stress_GPa": [[1.6314, -0.0106, 0.0351], [-0.0106, 3.216, 0.0229], [0.0351, 0.0229, 0.1059]], "total_site_moment_bohr_magnetons": 171.86, "start_made_by": "relaxation in the learned potential PET-OMat", "start_angstrom": {"symbols": ["Co", "Co", "Co", "Co", "Co", "Co", "Co", "Co", "Co", "Co", "Co", "Co", "Co", "Co", "Co", "Co", "Co", "Co", "Co", "Co", "Co", "Co", "Co", "Co", "Co", "Co", "Co", "Co", "Co", "Co", "Co", "Co", "Co", "Co", "Co", "Co", "Co", "Co", "Co", "Co", "Co", "Co", "Co", "Co", "Co", "Co", "Co", "Co", "Co", "Co", "Co", "Co", "Co", "Co", "Co", "Co", "Co", "Co", "Co", "Co", "Co", "Co", "Co", "Co", "Co", "Co", "Co", "Co", "Co", "Co", "Co", "Co", "Co", "Co", "Co", "Co", "Co", "Co", "Co", "Co", "Co", "Co", "Co", "Co", "Co", "Co", "Co", "Co"], "cell": [[7.0276, 0.0, 0.0], [0.0, 7.857096, -0.0], [-1.7569, -0.78571, 17.805987]], "positions": [[1.753147, 3.133728, 14.070207], [3.510207, 4.693011, 14.590036], [1.753363, 6.259583, 15.442981], [1.753302, 3.944539, 16.295298], [3.510115, 5.486709, 17.005949], [5.267083, -0.78548, 17.817278], [1.753352, 1.585137, 0.82262], [3.510165, 3.127307, 1.533271], [3.510104, 0.812263, 2.385587], [1.75326, 2.378835, 3.238532], [3.510319, 3.938118, 3.758361], [1.752694, 5.520577, 12.975297], [1.753119, 3.137698, 11.877654], [3.509909, 4.696283, 11.354159], [3.509965, 2.325697, 10.513047], [1.753144, 3.947771, 9.649158], [1.753283, 1.571649, 8.914284], [3.510322, 3.124075, 8.17941], [1.753502, 4.74615, 7.315522], [1.753558, 2.375563, 6.474409], [3.510348, 3.934149, 5.950914], [3.510773, 1.551269, 4.853271], [3.510047, 7.062276, 14.070207], [5.267107, 0.764463, 14.590036], [3.510263, 2.331036, 15.442981], [3.510202, 0.015991, 16.295298], [5.267015, 1.558161, 17.005949], [-0.003617, 3.143068, 17.817278], [3.510252, 5.513685, 0.82262], [5.267065, 7.055855, 1.533271], [5.267004, 4.740811, 2.385587], [3.51016, 6.307383, 3.238532], [5.267219, 0.00957, 3.758361], [3.509594, 1.59203, 12.975297], [3.510019, 7.066245, 11.877654], [5.266809, 0.767735, 11.354159], [5.266865, 6.254244, 10.513047], [3.510044, 0.019223, 9.649158], [3.510183, 5.500197, 8.914284], [5.267222, 7.052623, 8.17941], [3.510402, 0.817602, 7.315522], [3.510458, 6.304111, 6.474409], [5.267248, 0.005601, 5.950914], [5.267673, 5.479817, 4.853271], [5.266947, 3.133728, 14.070207], [-0.003593, 4.693011, 14.590036], [5.267163, 6.259583, 15.442981], [5.267102, 3.944539, 16.295298], [-0.003685, 5.486709, 17.005949], [1.753283, -0.78548, 17.817278], [5.267152, 1.585137, 0.82262], [-0.003635, 3.127307, 1.533271], [-0.003696, 0.812263, 2.385587], [5.26706, 2.378835, 3.238532], [-0.003481, 3.938118, 3.758361], [5.266494, 5.520577, 12.975297], [5.266919, 3.137698, 11.877654], [-0.003891, 4.696283, 11.354159], [-0.003835, 2.325697, 10.513047], [5.266944, 3.947771, 9.649158], [5.267083, 1.571649, 8.914284], [-0.003478, 3.124075, 8.17941], [5.267302, 4.74615, 7.315522], [5.267358, 2.375563, 6.474409], [-0.003452, 3.934149, 5.950914], [-0.003027, 1.551269, 4.853271], [-0.003753, 7.062276, 14.070207], [1.753307, 0.764463, 14.590036], [-0.003537, 2.331036, 15.442981], [-0.003598, 0.015991, 16.295298], [1.753215, 1.558161, 17.005949], [3.510183, 3.143068, 17.817278], [-0.003548, 5.513685, 0.82262], [1.753265, 7.055855, 1.533271], [1.753204, 4.740811, 2.385587], [-0.00364, 6.307383, 3.238532], [1.753419, 0.00957, 3.758361], [-0.004206, 1.59203, 12.975297], [-0.003781, 7.066245, 11.877654], [1.753009, 0.767735, 11.354159], [1.753065, 6.254244, 10.513047], [-0.003756, 0.019223, 9.649158], [-0.003617, 5.500197, 8.914284], [1.753422, 7.052623, 8.17941], [-0.003398, 0.817602, 7.315522], [-0.003342, 6.304111, 6.474409], [1.753448, 0.005601, 5.950914], [1.753873, 5.479817, 4.853271]]}, "relaxed_by_dft_angstrom": {"symbols": ["Co", "Co", "Co", "Co", "Co", "Co", "Co", "Co", "Co", "Co", "Co", "Co", "Co", "Co", "Co", "Co", "Co", "Co", "Co", "Co", "Co", "Co", "Co", "Co", "Co", "Co", "Co", "Co", "Co", "Co", "Co", "Co", "Co", "Co", "Co", "Co", "Co", "Co", "Co", "Co", "Co", "Co", "Co", "Co", "Co", "Co", "Co", "Co", "Co", "Co", "Co", "Co", "Co", "Co", "Co", "Co", "Co", "Co", "Co", "Co", "Co", "Co", "Co", "Co", "Co", "Co", "Co", "Co", "Co", "Co", "Co", "Co", "Co", "Co", "Co", "Co", "Co", "Co", "Co", "Co", "Co", "Co", "Co", "Co", "Co", "Co", "Co", "Co"], "cell": [[7.0276, 0.0, 0.0], [0.0, 7.857096, 0.0], [-1.7569, -0.78571, 17.805987]], "positions": [[1.753403, 3.126752, 14.063715], [3.510309, 4.68473, 14.605615], [1.753304, 6.254845, 15.459917], [1.75337, 3.94184, 16.287407], [3.510266, 5.491234, 17.007361], [5.267083, -0.78548, 17.817278], [1.753201, 1.580612, 0.821207], [3.510097, 3.130007, 1.541161], [3.510163, 0.817001, 2.368651], [1.753158, 2.387116, 3.222953], [3.510063, 3.945094, 3.764853], [1.753025, 5.52484, 12.976732], [1.752983, 3.131037, 11.879602], [3.509924, 4.687573, 11.351225], [3.509956, 2.321942, 10.498071], [1.753191, 3.946679, 9.653115], [1.753283, 1.571649, 8.914284], [3.510276, 3.125167, 8.175454], [1.753511, 4.749904, 7.330497], [1.753543, 2.384273, 6.477343], [3.510484, 3.940809, 5.948966], [3.510442, 1.547006, 4.851836], [3.510303, 7.0553, 14.063715], [5.267209, 0.756182, 14.605615], [3.510204, 2.326297, 15.459917], [3.51027, 0.013292, 16.287407], [5.267166, 1.562686, 17.007361], [-0.003617, 3.143068, 17.817278], [3.510101, 5.50916, 0.821207], [5.266997, 7.058555, 1.541161], [5.267063, 4.745549, 2.368651], [3.510058, 6.315664, 3.222953], [5.266963, 0.016546, 3.764853], [3.509925, 1.596292, 12.976732], [3.509883, 7.059585, 11.879602], [5.266824, 0.759025, 11.351225], [5.266856, 6.25049, 10.498071], [3.510091, 0.018131, 9.653115], [3.510183, 5.500197, 8.914284], [5.267176, 7.053715, 8.175454], [3.510411, 0.821356, 7.330497], [3.510443, 6.312821, 6.477343], [5.267384, 0.012261, 5.948966], [5.267342, 5.475554, 4.851836], [5.267203, 3.126752, 14.063715], [-0.003491, 4.68473, 14.605615], [5.267104, 6.254845, 15.459917], [5.26717, 3.94184, 16.287407], [-0.003534, 5.491234, 17.007361], [1.753283, -0.78548, 17.817278], [5.267001, 1.580612, 0.821207], [-0.003703, 3.130007, 1.541161], [-0.003637, 0.817001, 2.368651], [5.266958, 2.387116, 3.222953], [-0.003737, 3.945094, 3.764853], [5.266825, 5.52484, 12.976732], [5.266783, 3.131037, 11.879602], [-0.003876, 4.687573, 11.351225], [-0.003844, 2.321942, 10.498071], [5.266991, 3.946679, 9.653115], [5.267083, 1.571649, 8.914284], [-0.003524, 3.125167, 8.175454], [5.267311, 4.749904, 7.330497], [5.267343, 2.384273, 6.477343], [-0.003316, 3.940809, 5.948966], [-0.003358, 1.547006, 4.851836], [-0.003497, 7.0553, 14.063715], [1.753409, 0.756182, 14.605615], [-0.003596, 2.326297, 15.459917], [-0.00353, 0.013292, 16.287407], [1.753366, 1.562686, 17.007361], [3.510183, 3.143068, 17.817278], [-0.003699, 5.50916, 0.821207], [1.753197, 7.058555, 1.541161], [1.753263, 4.745549, 2.368651], [-0.003742, 6.315664, 3.222953], [1.753163, 0.016546, 3.764853], [-0.003875, 1.596292, 12.976732], [-0.003917, 7.059585, 11.879602], [1.753024, 0.759025, 11.351225], [1.753056, 6.25049, 10.498071], [-0.003709, 0.018131, 9.653115], [-0.003617, 5.500197, 8.914284], [1.753376, 7.053715, 8.175454], [-0.003389, 0.821356, 7.330497], [-0.003357, 6.312821, 6.477343], [1.753584, 0.012261, 5.948966], [1.753542, 5.475554, 4.851836]]}}, {"cell": "Σ5(210) tilt boundary with one Cd", "site": "in place of one Co, 0.0 Å from site 3, 12 neighbours at 2.66–2.70 Å and the next at 3.47", "energy_from_the_grain_eV": -1.118, "dft_version": "0.2.0", "k_mesh": [5, 4, 2], "energy_eV": -454702.4723699489, "stress_GPa": [[0.0553, -0.0116, 0.0311], [-0.0116, 1.7808, -0.0118], [0.0311, -0.0118, -1.8747]], "total_site_moment_bohr_magnetons": 169.12, "start_made_by": "relaxation in the learned potential PET-OMat", "start_angstrom": {"symbols": ["Co", "Co", "Co", "Co", "Co", "Co", "Co", "Co", "Co", "Co", "Co", "Co", "Co", "Co", "Co", "Co", "Co", "Co", "Co", "Co", "Co", "Co", "Co", "Co", "Co", "Co", "Co", "Co", "Co", "Co", "Co", "Co", "Co", "Co", "Co", "Co", "Co", "Co", "Co", "Co", "Co", "Co", "Co", "Co", "Co", "Co", "Co", "Co", "Co", "Co", "Co", "Co", "Co", "Co", "Co", "Co", "Co", "Co", "Co", "Co", "Co", "Co", "Co", "Co", "Co", "Co", "Co", "Co", "Co", "Co", "Co", "Co", "Co", "Co", "Co", "Co", "Co", "Cd", "Co", "Co", "Co", "Co", "Co", "Co", "Co", "Co", "Co", "Co"], "cell": [[7.0276, 0.0, 0.0], [0.0, 7.857096, 0.0], [-1.7569, -0.78571, 17.805987]], "positions": [[1.835719, 3.163755, 14.088748], [3.51014, 4.707254, 14.693368], [1.753168, 6.244214, 15.492294], [1.751089, 3.939125, 16.33457], [3.510103, 5.487329, 17.05417], [5.278149, -0.792846, 17.845966], [1.75293, 1.578838, 0.844748], [3.509311, 3.133682, 1.575042], [3.508983, 0.825046, 2.383761], [1.752889, 2.397545, 3.244068], [3.510545, 3.959919, 3.774374], [1.786017, 5.508923, 12.98117], [1.833273, 3.168586, 11.867596], [3.509228, 4.71404, 11.272972], [3.510158, 2.332109, 10.433488], [1.751738, 3.94974, 9.620649], [1.75303, 1.58062, 8.863284], [3.510431, 3.133139, 8.141037], [1.748758, 4.759068, 7.315362], [1.75303, 2.400225, 6.43866], [3.51047, 3.963239, 5.943837], [3.50948, 1.553898, 4.847345], [3.510675, 7.047446, 14.072059], [5.197109, 0.743298, 14.754098], [3.510083, 2.332327, 15.539843], [3.510023, -0.006329, 16.332552], [5.268039, 1.561222, 17.063254], [-0.003664, 3.142208, 17.859836], [3.507292, 5.511163, 0.852381], [5.266662, 7.064431, 1.562122], [5.265812, 4.758578, 2.391854], [3.510781, 6.329327, 3.246512], [5.266538, 0.03027, 3.77073], [3.509024, 1.563862, 12.978825], [3.509936, 7.058603, 11.880362], [5.201381, 0.752453, 11.207297], [5.266457, 6.245824, 10.478506], [3.510153, 0.006899, 9.616666], [3.510242, 5.506698, 8.87603], [5.281957, 7.052385, 8.158805], [3.510455, 0.828531, 7.308545], [3.510083, 6.328697, 6.462686], [5.269958, 0.022856, 5.946233], [5.268114, 5.490401, 4.854172], [5.185207, 3.163916, 14.088637], [-0.003763, 4.644713, 14.602251], [5.267124, 6.24435, 15.492846], [5.269195, 3.939262, 16.334375], [-0.003703, 5.486117, 17.025616], [1.74183, -0.792771, 17.845664], [5.26683, 1.578319, 0.853254], [-0.003317, 3.133074, 1.57329], [-0.002589, 0.825106, 2.384395], [5.266848, 2.398961, 3.248368], [-0.004143, 3.961675, 3.769223], [5.233513, 5.50853, 12.981451], [5.186797, 3.169466, 11.867328], [-0.004045, 4.651094, 11.366826], [-0.004068, 2.368483, 10.405365], [5.268594, 3.950059, 9.620562], [5.267375, 1.580753, 8.863639], [-0.00358, 3.133225, 8.142449], [5.272044, 4.758882, 7.315033], [5.266817, 2.400152, 6.437234], [-0.002875, 3.956935, 5.935714], [-0.002221, 1.552917, 4.848544], [-0.003364, 6.961484, 14.088758], [1.823665, 0.743262, 14.755106], [-0.003525, 2.368768, 15.566741], [-0.003354, 0.015284, 16.291969], [1.752459, 1.561845, 17.064306], [3.50997, 3.144356, 17.86449], [-0.001321, 5.510826, 0.85285], [1.753011, 7.059523, 1.559334], [1.754214, 4.7587, 2.39792], [-0.004865, 6.330581, 3.246034], [1.753718, 0.027449, 3.770457], [-0.003154, 1.575583, 12.983789], [-0.003281, 6.968616, 11.865048], [1.818138, 0.752772, 11.206153], [1.753533, 6.245967, 10.477616], [-0.00374, 0.028177, 9.658431], [-0.003679, 5.501104, 8.911161], [1.73881, 7.052672, 8.158666], [-0.003547, 0.830794, 7.316531], [-0.003853, 6.322295, 6.469946], [1.751443, 0.022917, 5.946248], [1.752965, 5.490667, 4.854704]]}, "relaxed_by_dft_angstrom": {"symbols": ["Co", "Co", "Co", "Co", "Co", "Co", "Co", "Co", "Co", "Co", "Co", "Co", "Co", "Co", "Co", "Co", "Co", "Co", "Co", "Co", "Co", "Co", "Co", "Co", "Co", "Co", "Co", "Co", "Co", "Co", "Co", "Co", "Co", "Co", "Co", "Co", "Co", "Co", "Co", "Co", "Co", "Co", "Co", "Co", "Co", "Co", "Co", "Co", "Co", "Co", "Co", "Co", "Co", "Co", "Co", "Co", "Co", "Co", "Co", "Co", "Co", "Co", "Co", "Co", "Co", "Co", "Co", "Co", "Co", "Co", "Co", "Co", "Co", "Co", "Co", "Co", "Co", "Cd", "Co", "Co", "Co", "Co", "Co", "Co", "Co", "Co", "Co", "Co"], "cell": [[7.0276, 0.0, 0.0], [0.0, 7.857096, 0.0], [-1.7569, -0.78571, 17.805987]], "positions": [[1.843688, 3.162459, 14.09192], [3.510401, 4.715347, 14.69494], [1.749094, 6.239824, 15.491565], [1.750635, 3.934858, 16.334454], [3.510209, 5.483781, 17.047132], [5.274275, -0.793209, 17.847308], [1.75301, 1.582048, 0.845254], [3.50842, 3.133357, 1.570071], [3.509013, 0.8252, 2.388987], [1.753389, 2.397138, 3.250767], [3.509967, 3.956371, 3.771907], [1.787472, 5.509854, 12.981563], [1.839244, 3.172157, 11.868383], [3.509832, 4.72491, 11.269087], [3.510138, 2.337158, 10.43196], [1.751314, 3.945795, 9.619969], [1.755739, 1.577644, 8.868996], [3.510372, 3.132375, 8.140104], [1.752145, 4.760538, 7.313811], [1.753993, 2.400661, 6.443681], [3.509857, 3.961425, 5.940753], [3.509262, 1.548807, 4.84711], [3.510265, 7.04874, 14.074048], [5.214165, 0.73746, 14.735489], [3.510035, 2.333786, 15.541049], [3.510109, -0.010367, 16.337613], [5.265995, 1.556317, 17.059738], [-0.003721, 3.141857, 17.861992], [3.508601, 5.511746, 0.852422], [5.266861, 7.062216, 1.563151], [5.266627, 4.759481, 2.398052], [3.511241, 6.32741, 3.252318], [5.266229, 0.027607, 3.769259], [3.509833, 1.570931, 12.981035], [3.509764, 7.061235, 11.881001], [5.215696, 0.74977, 11.221412], [5.270803, 6.24311, 10.480544], [3.510165, 0.005899, 9.611595], [3.510191, 5.503914, 8.883532], [5.275369, 7.053946, 8.157619], [3.510333, 0.829452, 7.307338], [3.509862, 6.328761, 6.448321], [5.273034, 0.024661, 5.945552], [5.269065, 5.486891, 4.852731], [5.176607, 3.162178, 14.091918], [-0.003702, 4.653094, 14.609946], [5.27117, 6.239934, 15.491745], [5.269736, 3.934799, 16.33447], [-0.003711, 5.482492, 17.030727], [1.745902, -0.793264, 17.846921], [5.267068, 1.581022, 0.851368], [-0.002186, 3.132873, 1.569622], [-0.002724, 0.825398, 2.390274], [5.266535, 2.398595, 3.252865], [-0.003715, 3.95708, 3.770185], [5.232462, 5.509874, 12.981361], [5.180615, 3.172311, 11.868358], [-0.003793, 4.664364, 11.353897], [-0.003833, 2.354696, 10.431257], [5.268824, 3.946047, 9.619884], [5.264724, 1.57773, 8.868658], [-0.003656, 3.1328, 8.143133], [5.268481, 4.760511, 7.312792], [5.266893, 2.400345, 6.441954], [-0.002898, 3.957828, 5.939143], [-0.002425, 1.552687, 4.846591], [-0.003759, 6.990387, 14.08852], [1.806163, 0.737469, 14.735491], [-0.003567, 2.351472, 15.537684], [-0.003634, 0.005899, 16.310764], [1.754205, 1.556334, 17.060024], [3.510084, 3.143404, 17.865549], [-0.002223, 5.511569, 0.852656], [1.753186, 7.058749, 1.559414], [1.753547, 4.758582, 2.398358], [-0.005061, 6.329014, 3.251476], [1.753788, 0.02433, 3.76842], [-0.003732, 1.592626, 12.984124], [-0.003701, 7.001815, 11.86497], [1.804359, 0.749739, 11.221322], [1.749185, 6.243093, 10.48022], [-0.003747, 0.020057, 9.636445], [-0.003652, 5.49942, 8.903199], [1.745115, 7.054222, 8.157312], [-0.003389, 0.833679, 7.317928], [-0.002906, 6.323674, 6.464233], [1.747698, 0.026, 5.944949], [1.75154, 5.48721, 4.85254]]}}, {"cell": "Σ5(210) tilt boundary with one Cd", "site": "in place of one Co, 0.4 Å from site 2, 12 neighbours at 2.55–2.99 Å and the next at 3.18", "energy_from_the_grain_eV": -0.787, "dft_version": "0.2.0", "k_mesh": [5, 4, 2], "energy_eV": -454702.1536125365, "stress_GPa": [[-0.072, -0.0112, 0.0302], [-0.0112, 1.4341, -0.3944], [0.0302, -0.3944, -1.6032]], "total_site_moment_bohr_magnetons": 169.31, "start_made_by": "relaxation in the learned potential PET-OMat", "start_angstrom": {"symbols": ["Co", "Co", "Co", "Co", "Co", "Co", "Co", "Co", "Co", "Co", "Co", "Co", "Co", "Co", "Co", "Co", "Co", "Co", "Co", "Co", "Co", "Co", "Co", "Co", "Co", "Co", "Co", "Co", "Co", "Co", "Co", "Co", "Co", "Co", "Co", "Co", "Co", "Co", "Co", "Co", "Co", "Co", "Co", "Co", "Co", "Co", "Co", "Co", "Co", "Co", "Co", "Co", "Co", "Co", "Co", "Co", "Co", "Cd", "Co", "Co", "Co", "Co", "Co", "Co", "Co", "Co", "Co", "Co", "Co", "Co", "Co", "Co", "Co", "Co", "Co", "Co", "Co", "Co", "Co", "Co", "Co", "Co", "Co", "Co", "Co", "Co", "Co", "Co"], "cell": [[7.0276, 0.0, 0.0], [0.0, 7.857096, 0.0], [-1.7569, -0.78571, 17.805987]], "positions": [[1.761364, 3.190795, 14.054479], [3.510087, 4.714777, 14.735148], [1.752231, 6.305832, 15.524079], [1.745709, 3.969562, 16.316192], [3.509456, 5.528999, 17.054473], [5.268579, -0.74777, 17.850203], [1.752966, 1.614777, 0.838945], [3.510039, 3.159706, 1.549072], [3.509278, 0.85368, 2.382311], [1.753645, 2.420771, 3.24215], [3.510015, 3.982597, 3.751519], [1.935738, 5.632618, 13.088807], [1.937259, 2.975896, 11.882156], [3.509774, 4.684279, 11.277834], [3.509545, 2.235213, 10.362366], [1.774391, 3.888907, 9.637217], [1.735433, 1.525765, 8.870966], [3.510921, 3.093665, 8.142652], [1.762166, 4.708682, 7.307303], [1.750285, 2.355316, 6.45662], [3.511082, 3.905679, 5.921633], [3.50947, 1.543075, 4.847634], [3.510088, 7.132854, 14.120632], [5.305511, 0.79975, 14.633925], [3.509981, 2.352259, 15.458835], [3.509917, 0.055695, 16.32877], [5.271411, 1.597346, 17.021038], [-0.004436, 3.1711, 17.834158], [3.509367, 5.540799, 0.841485], [5.265312, 7.093759, 1.564628], [5.269563, 4.779531, 2.370338], [3.510055, 6.349566, 3.252459], [5.269509, 0.051255, 3.765213], [3.511228, 1.503245, 12.988824], [3.510886, 7.054623, 11.880068], [5.248145, 0.711144, 11.287383], [5.250078, 6.250429, 10.459149], [3.50994, -0.056684, 9.617504], [3.510335, 5.453489, 8.879327], [5.264301, 7.005414, 8.147079], [3.510433, 0.785567, 7.309779], [3.510034, 6.281426, 6.444944], [5.269937, -0.016584, 5.936804], [5.27596, 5.471961, 4.846306], [5.259128, 3.190181, 14.053429], [-0.003608, 4.735473, 14.673331], [5.267849, 6.305552, 15.524794], [5.27418, 3.969038, 16.314388], [-0.003353, 5.525528, 17.039461], [1.750918, -0.747258, 17.850098], [5.266443, 1.618038, 0.846112], [-0.004401, 3.162153, 1.55285], [-0.003254, 0.855049, 2.380064], [5.265689, 2.421328, 3.245509], [-0.004073, 3.97529, 3.765063], [5.084797, 5.633003, 13.089715], [5.083364, 2.975494, 11.880494], [-0.00383, 4.603137, 11.6588], [-0.003475, 2.217044, 10.494989], [5.246851, 3.889315, 9.637065], [5.28529, 1.525933, 8.871088], [-0.003249, 3.091886, 8.179148], [5.258959, 4.70913, 7.307046], [5.270141, 2.354637, 6.455451], [-0.003065, 3.907024, 5.944705], [-0.002286, 1.548145, 4.845393], [-0.003703, 7.052172, 14.079557], [1.713994, 0.799762, 14.632385], [-0.004016, 2.377319, 15.462175], [-0.004131, 0.050711, 16.305158], [1.748408, 1.596747, 17.01923], [3.509995, 3.169229, 17.825496], [-0.003735, 5.54158, 0.837298], [1.754105, 7.090175, 1.561369], [1.750181, 4.780087, 2.374216], [-0.004477, 6.346568, 3.23661], [1.750323, 0.049228, 3.764018], [-0.004509, 1.63054, 12.962976], [-0.00382, 7.194175, 11.903331], [1.771627, 0.711107, 11.289788], [1.770178, 6.250875, 10.45989], [-0.002948, -0.037061, 9.608008], [-0.00291, 5.462226, 8.850922], [1.75672, 7.005438, 8.145987], [-0.003245, 0.785603, 7.304799], [-0.003202, 6.277116, 6.480218], [1.751974, -0.015814, 5.935952], [1.745083, 5.471759, 4.847421]]}, "relaxed_by_dft_angstrom": {"symbols": ["Co", "Co", "Co", "Co", "Co", "Co", "Co", "Co", "Co", "Co", "Co", "Co", "Co", "Co", "Co", "Co", "Co", "Co", "Co", "Co", "Co", "Co", "Co", "Co", "Co", "Co", "Co", "Co", "Co", "Co", "Co", "Co", "Co", "Co", "Co", "Co", "Co", "Co", "Co", "Co", "Co", "Co", "Co", "Co", "Co", "Co", "Co", "Co", "Co", "Co", "Co", "Co", "Co", "Co", "Co", "Co", "Co", "Cd", "Co", "Co", "Co", "Co", "Co", "Co", "Co", "Co", "Co", "Co", "Co", "Co", "Co", "Co", "Co", "Co", "Co", "Co", "Co", "Co", "Co", "Co", "Co", "Co", "Co", "Co", "Co", "Co", "Co", "Co"], "cell": [[7.0276, 0.0, 0.0], [0.0, 7.857096, 0.0], [-1.7569, -0.78571, 17.805987]], "positions": [[1.738882, 3.19678, 14.058513], [3.510177, 4.721004, 14.728232], [1.756732, 6.308976, 15.506982], [1.747305, 3.972306, 16.317242], [3.51003, 5.527445, 17.048009], [5.267731, -0.747573, 17.84876], [1.753248, 1.616475, 0.837154], [3.509871, 3.160732, 1.54787], [3.508505, 0.853104, 2.382728], [1.755048, 2.419385, 3.24687], [3.510086, 3.977726, 3.752522], [1.953496, 5.613411, 13.072581], [1.982643, 2.997951, 11.881791], [3.509684, 4.706469, 11.275952], [3.509947, 2.219246, 10.34993], [1.765348, 3.880415, 9.634367], [1.73686, 1.512256, 8.869012], [3.510373, 3.092255, 8.133415], [1.760623, 4.711024, 7.301913], [1.752404, 2.353823, 6.463046], [3.50975, 3.912611, 5.921436], [3.508967, 1.537159, 4.84758], [3.510363, 7.145534, 14.124995], [5.311647, 0.807883, 14.629649], [3.51016, 2.361614, 15.448622], [3.51047, 0.060984, 16.331953], [5.267522, 1.596641, 17.024487], [-0.003794, 3.175685, 17.840113], [3.509228, 5.544909, 0.840899], [5.266246, 7.092111, 1.561036], [5.268696, 4.778881, 2.373891], [3.510521, 6.349508, 3.256214], [5.270264, 0.049927, 3.763103], [3.510141, 1.507244, 13.011593], [3.510047, 7.062609, 11.878266], [5.23941, 0.718958, 11.291404], [5.260709, 6.235672, 10.46736], [3.510115, -0.063808, 9.612658], [3.510216, 5.446996, 8.872572], [5.260772, 7.002865, 8.145069], [3.510536, 0.784181, 7.308295], [3.510297, 6.282871, 6.446035], [5.274285, -0.018874, 5.934961], [5.278927, 5.470319, 4.848382], [5.281827, 3.196746, 14.058175], [-0.003447, 4.741114, 14.681829], [5.263653, 6.308778, 15.5069], [5.273079, 3.972008, 16.316186], [-0.00347, 5.52823, 17.038029], [1.752577, -0.747654, 17.848511], [5.267039, 1.618691, 0.848027], [-0.003571, 3.1621, 1.550835], [-0.002083, 0.85494, 2.382362], [5.264949, 2.420524, 3.249275], [-0.003815, 3.97247, 3.762409], [5.066311, 5.612823, 13.072367], [5.036942, 2.998431, 11.881575], [-0.00376, 4.579071, 11.694077], [-0.003771, 2.223585, 10.495928], [5.254616, 3.880507, 9.634216], [5.283443, 1.512347, 8.868863], [-0.003806, 3.087016, 8.172364], [5.259964, 4.710842, 7.301284], [5.268344, 2.353541, 6.46057], [-0.002917, 3.9083, 5.94283], [-0.002191, 1.55317, 4.84928], [-0.003759, 7.057391, 14.06979], [1.708662, 0.807599, 14.62893], [-0.003484, 2.378872, 15.484477], [-0.00376, 0.047113, 16.308499], [1.752951, 1.595895, 17.02306], [3.510291, 3.168971, 17.829356], [-0.002814, 5.545133, 0.837601], [1.753925, 7.091463, 1.558614], [1.751518, 4.780842, 2.379189], [-0.004294, 6.347621, 3.242381], [1.749816, 0.046526, 3.763675], [-0.004168, 1.661666, 12.95883], [-0.004208, 7.177112, 11.893066], [1.780475, 0.718612, 11.291696], [1.759182, 6.235765, 10.467457], [-0.003862, -0.043372, 9.606792], [-0.003766, 5.451267, 8.868449], [1.759629, 7.002948, 8.145195], [-0.003684, 0.783429, 7.304278], [-0.003295, 6.27522, 6.478127], [1.746478, -0.018289, 5.935738], [1.74166, 5.470365, 4.849652]]}}, {"cell": "clean Σ5(310) tilt boundary", "dft_version": "0.2.0", "k_mesh": [5, 4, 2], "energy_eV": -492618.604804432, "stress_GPa": [[0.0488, 0.0481, -0.0132], [0.0481, 1.1617, 0.0395], [-0.0132, 0.0395, 0.5342]], "total_site_moment_bohr_magnetons": 187.54, "start_made_by": "relaxation in the learned potential PET-OMat", "start_angstrom": {"symbols": ["Co", "Co", "Co", "Co", "Co", "Co", "Co", "Co", "Co", "Co", "Co", "Co", "Co", "Co", "Co", "Co", "Co", "Co", "Co", "Co", "Co", "Co", "Co", "Co", "Co", "Co", "Co", "Co", "Co", "Co", "Co", "Co", "Co", "Co", "Co", "Co", "Co", "Co", "Co", "Co", "Co", "Co", "Co", "Co", "Co", "Co", "Co", "Co", "Co", "Co", "Co", "Co", "Co", "Co", "Co", "Co", "Co", "Co", "Co", "Co", "Co", "Co", "Co", "Co", "Co", "Co", "Co", "Co", "Co", "Co", "Co", "Co", "Co", "Co", "Co", "Co", "Co", "Co", "Co", "Co", "Co", "Co", "Co", "Co", "Co", "Co", "Co", "Co", "Co", "Co", "Co", "Co", "Co", "Co", "Co", "Co"], "cell": [[3.5138, 5.555806, 0.0], [-7.0276, 5.555806, 0.0], [0.0, 1.111161, 18.178242]], "positions": [[-2.636704, 10.810594, 14.196378], [-0.879789, 6.961, 14.578898], [-2.636742, 8.63243, 15.111154], [-4.393464, 4.709042, 15.663759], [-6.150515, 6.427801, 16.287619], [-0.879741, 8.071929, 16.793511], [-2.636578, 9.732866, 17.362056], [-4.393451, 5.840292, 17.896879], [-2.637217, 6.413641, 0.308053], [-0.88029, 8.076872, 0.842876], [-2.637127, 9.737809, 1.411421], [-0.880153, 5.826131, 1.917313], [-2.637203, 7.544891, 2.541173], [-0.880126, 9.177308, 3.093778], [-6.150879, 5.292933, 3.626034], [-0.880163, 6.999144, 4.008554], [-2.636998, 7.456499, 13.091003], [-0.879883, 9.191153, 13.092301], [-2.636728, 10.813626, 11.986656], [-0.880039, 6.962441, 11.600728], [-2.63668, 8.631593, 11.071899], [-4.393859, 4.705992, 10.527777], [-2.637061, 6.431985, 9.886999], [-0.880114, 8.075699, 9.394376], [-2.636754, 9.734039, 8.810556], [-4.393606, 5.821948, 8.317933], [-2.636809, 7.547941, 7.677155], [-0.880188, 9.178145, 7.133033], [-6.150629, 5.291491, 6.604204], [-0.88014, 6.996112, 6.218275], [-2.636985, 8.618585, 5.112631], [-4.39367, 4.797433, 5.113929], [0.877096, 5.254789, 14.196378], [-4.393589, 6.961, 14.578898], [0.877058, 3.076624, 15.111154], [-4.393464, 10.264847, 15.663759], [0.877085, 6.427801, 16.287619], [-4.393541, 8.071929, 16.793511], [0.877222, 4.177061, 17.362056], [2.634149, 5.840292, 17.896879], [-6.151017, 6.413641, 0.308053], [-4.39409, 8.076872, 0.842876], [0.876673, 4.182003, 1.411421], [-4.393953, 5.826131, 1.917313], [0.876597, 1.989085, 2.541173], [-4.393926, 9.177308, 3.093778], [0.876721, 5.292933, 3.626034], [-4.393963, 6.999144, 4.008554], [-6.150798, 7.456499, 13.091003], [-4.393683, 9.191153, 13.092301], [0.877072, 5.257821, 11.986656], [-4.393839, 6.962441, 11.600728], [0.87712, 3.075787, 11.071899], [-4.393859, 10.261798, 10.527777], [-6.150861, 6.431985, 9.886999], [-4.393914, 8.075699, 9.394376], [0.877046, 4.178233, 8.810556], [2.633994, 5.821948, 8.317933], [0.876991, 1.992135, 7.677155], [-4.393988, 9.178145, 7.133033], [0.876971, 5.291491, 6.604204], [-4.39394, 6.996112, 6.218275], [0.876815, 3.062779, 5.112631], [2.63393, 4.797433, 5.113929], [-2.636704, 5.254789, 14.196378], [2.634011, 6.961, 14.578898], [-2.636742, 3.076624, 15.111154], [-0.879664, 4.709042, 15.663759], [-2.636715, 6.427801, 16.287619], [-0.879741, 2.516124, 16.793511], [-2.636578, 4.177061, 17.362056], [-0.879651, 5.840292, 17.896879], [0.876583, 6.413641, 0.308053], [-0.88029, 2.521066, 0.842876], [-2.637127, 4.182003, 1.411421], [2.633647, 5.826131, 1.917313], [0.876597, 7.544891, 2.541173], [-0.880126, 3.621503, 3.093778], [-2.637079, 5.292933, 3.626034], [-0.880163, 1.443338, 4.008554], [0.876802, 7.456499, 13.091003], [-0.879883, 3.635347, 13.092301], [-2.636728, 5.257821, 11.986656], [2.633761, 6.962441, 11.600728], [-2.63668, 3.075787, 11.071899], [-0.880059, 4.705992, 10.527777], [0.876739, 6.431985, 9.886999], [-0.880114, 2.519893, 9.394376], [-2.636754, 4.178233, 8.810556], [-0.879806, 5.821948, 8.317933], [0.876991, 7.547941, 7.677155], [-0.880188, 3.62234, 7.133033], [-2.636829, 5.291491, 6.604204], [-0.88014, 1.440306, 6.218275], [-2.636985, 3.062779, 5.112631], [-0.87987, 4.797433, 5.113929]]}, "relaxed_by_dft_angstrom": {"symbols": ["Co", "Co", "Co", "Co", "Co", "Co", "Co", "Co", "Co", "Co", "Co", "Co", "Co", "Co", "Co", "Co", "Co", "Co", "Co", "Co", "Co", "Co", "Co", "Co", "Co", "Co", "Co", "Co", "Co", "Co", "Co", "Co", "Co", "Co", "Co", "Co", "Co", "Co", "Co", "Co", "Co", "Co", "Co", "Co", "Co", "Co", "Co", "Co", "Co", "Co", "Co", "Co", "Co", "Co", "Co", "Co", "Co", "Co", "Co", "Co", "Co", "Co", "Co", "Co", "Co", "Co", "Co", "Co", "Co", "Co", "Co", "Co", "Co", "Co", "Co", "Co", "Co", "Co", "Co", "Co", "Co", "Co", "Co", "Co", "Co", "Co", "Co", "Co", "Co", "Co", "Co", "Co", "Co", "Co", "Co", "Co"], "cell": [[3.5138, 5.555806, 0.0], [-7.0276, 5.555806, 0.0], [0.0, 1.111161, 18.178242]], "positions": [[-2.636446, 10.809522, 14.195969], [-0.879503, 6.940236, 14.581838], [-2.636291, 8.62345, 15.123669], [-4.393398, 4.700156, 15.673595], [-6.150312, 6.422511, 16.290955], [-0.879608, 8.066246, 16.784538], [-2.636683, 9.733011, 17.356532], [-4.393758, 5.841734, 17.901857], [-2.63691, 6.412199, 0.303075], [-0.880185, 8.076727, 0.8484], [-2.63726, 9.743492, 1.420394], [-0.880355, 5.831422, 1.913977], [-2.63727, 7.553777, 2.531337], [-0.880577, 9.186288, 3.081263], [-6.151165, 5.313697, 3.623094], [-0.880422, 7.000217, 4.008963], [-2.636435, 7.434305, 13.09108], [-0.879287, 9.23445, 13.08801], [-2.636367, 10.818494, 11.985196], [-0.879501, 6.948737, 11.59576], [-2.636293, 8.628003, 11.05985], [-4.393476, 4.69969, 10.51775], [-2.636699, 6.430099, 9.886192], [-0.87992, 8.073597, 9.393431], [-2.636948, 9.736141, 8.811501], [-4.393969, 5.823833, 8.31874], [-2.637192, 7.554242, 7.687182], [-0.880575, 9.181736, 7.145081], [-6.151167, 5.305195, 6.609172], [-0.8805, 6.991244, 6.219736], [-2.637581, 8.575288, 5.116922], [-4.394232, 4.819628, 5.113852], [0.877354, 5.253716, 14.195969], [-4.393303, 6.940236, 14.581838], [0.877509, 3.067644, 15.123669], [-4.393398, 10.255962, 15.673595], [0.877288, 6.422511, 16.290955], [-4.393408, 8.066246, 16.784538], [0.877117, 4.177205, 17.356532], [2.633842, 5.841734, 17.901857], [-6.15071, 6.412199, 0.303075], [-4.393985, 8.076727, 0.8484], [0.87654, 4.187686, 1.420394], [-4.394155, 5.831422, 1.913977], [0.87653, 1.997971, 2.531337], [-4.394377, 9.186288, 3.081263], [0.876435, 5.313697, 3.623094], [-4.394222, 7.000217, 4.008963], [-6.150235, 7.434305, 13.09108], [-4.393087, 9.23445, 13.08801], [0.877433, 5.262688, 11.985196], [-4.393301, 6.948737, 11.59576], [0.877507, 3.072197, 11.05985], [-4.393476, 10.255496, 10.51775], [-6.150499, 6.430099, 9.886192], [-4.39372, 8.073597, 9.393431], [0.876852, 4.180335, 8.811501], [2.633631, 5.823833, 8.31874], [0.876608, 1.998436, 7.687182], [-4.394375, 9.181736, 7.145081], [0.876433, 5.305195, 6.609172], [-4.3943, 6.991244, 6.219736], [0.876219, 3.019482, 5.116922], [2.633368, 4.819628, 5.113852], [-2.636446, 5.253716, 14.195969], [2.634297, 6.940236, 14.581838], [-2.636291, 3.067644, 15.123669], [-0.879598, 4.700156, 15.673595], [-2.636512, 6.422511, 16.290955], [-0.879608, 2.51044, 16.784538], [-2.636683, 4.177205, 17.356532], [-0.879958, 5.841734, 17.901857], [0.87689, 6.412199, 0.303075], [-0.880185, 2.520921, 0.8484], [-2.63726, 4.187686, 1.420394], [2.633445, 5.831422, 1.913977], [0.87653, 7.553777, 2.531337], [-0.880577, 3.630482, 3.081263], [-2.637365, 5.313697, 3.623094], [-0.880422, 1.444411, 4.008963], [0.877365, 7.434305, 13.09108], [-0.879287, 3.678644, 13.08801], [-2.636367, 5.262688, 11.985196], [2.634299, 6.948737, 11.59576], [-2.636293, 3.072197, 11.05985], [-0.879676, 4.69969, 10.51775], [0.877101, 6.430099, 9.886192], [-0.87992, 2.517791, 9.393431], [-2.636948, 4.180335, 8.811501], [-0.880169, 5.823833, 8.31874], [0.876608, 7.554242, 7.687182], [-0.880575, 3.62593, 7.145081], [-2.637367, 5.305195, 6.609172], [-0.8805, 1.435438, 6.219736], [-2.637581, 3.019482, 5.116922], [-0.880432, 4.819628, 5.113852]]}}, {"cell": "Σ5(310) tilt boundary with one Cd", "site": "in place of one Co, 0.1 Å from site 2, 14 neighbours at 2.64–2.83 Å and the next at 3.50", "energy_from_the_grain_eV": -1.333, "dft_version": "0.2.0", "k_mesh": [5, 4, 2], "energy_eV": -495754.8919090777, "stress_GPa": [[-1.3238, 0.0692, -0.0205], [0.0692, -0.3421, 0.0087], [-0.0205, 0.0087, -0.8056]], "total_site_moment_bohr_magnetons": 184.96, "start_made_by": "relaxation in the learned potential PET-OMat", "start_angstrom": {"symbols": ["Co", "Co", "Co", "Co", "Co", "Co", "Co", "Co", "Co", "Co", "Co", "Co", "Co", "Co", "Co", "Co", "Co", "Co", "Co", "Co", "Co", "Co", "Co", "Co", "Co", "Co", "Co", "Co", "Co", "Co", "Co", "Co", "Co", "Co", "Co", "Co", "Co", "Co", "Co", "Co", "Co", "Co", "Co", "Co", "Co", "Co", "Co", "Co", "Co", "Co", "Co", "Co", "Co", "Co", "Co", "Co", "Co", "Co", "Co", "Co", "Co", "Co", "Co", "Co", "Co", "Co", "Co", "Co", "Co", "Co", "Co", "Co", "Co", "Co", "Co", "Co", "Co", "Co", "Co", "Co", "Co", "Cd", "Co", "Co", "Co", "Co", "Co", "Co", "Co", "Co", "Co", "Co", "Co", "Co", "Co", "Co"], "cell": [[3.5138, 5.555806, 0.0], [-7.0276, 5.555806, 0.0], [0.0, 1.111161, 18.178242]], "positions": [[-2.614943, 10.787324, 14.207756], [-0.900177, 6.903965, 14.594197], [-2.626972, 8.609854, 15.150782], [-4.414887, 4.700738, 15.736034], [-6.144205, 6.420089, 16.32146], [-0.880502, 8.056171, 16.803869], [-2.636047, 9.727473, 17.396051], [-4.396093, 5.844745, 17.936098], [-2.634957, 6.411483, 0.333207], [-0.878864, 8.076751, 0.86788], [-2.636819, 9.749615, 1.440686], [-0.87769, 5.837046, 1.929946], [-2.635821, 7.563458, 2.54542], [-0.87853, 9.19423, 3.09095], [-6.150894, 5.323895, 3.634271], [-0.878178, 7.00923, 4.011777], [-2.653206, 7.45338, 13.095374], [-0.869428, 9.201363, 13.092628], [-2.614581, 10.796311, 11.984856], [-0.899685, 6.915279, 11.59155], [-2.626696, 8.61536, 11.041714], [-4.414824, 4.701441, 10.467095], [-2.641764, 6.43215, 9.853487], [-0.88092, 8.065964, 9.383804], [-2.635119, 9.734473, 8.781805], [-4.395845, 5.828819, 8.293194], [-2.633988, 7.558194, 7.663908], [-0.877397, 9.184567, 7.133827], [-6.15232, 5.314874, 6.595288], [-0.872214, 6.997449, 6.214346], [-2.636346, 8.583432, 5.114695], [-4.392724, 4.829177, 5.113878], [0.965038, 5.281635, 14.229028], [-4.392891, 6.956013, 14.633781], [0.924285, 3.071666, 15.173872], [-4.357688, 10.259766, 15.719213], [0.879409, 6.422288, 16.321849], [-4.392145, 8.068025, 16.819826], [0.881849, 4.181417, 17.379912], [2.637487, 5.849394, 17.926242], [-6.153225, 6.417661, 0.322206], [-4.394356, 8.082051, 0.871937], [0.877775, 4.193127, 1.436458], [-4.394549, 5.838289, 1.931342], [0.876011, 2.006553, 2.544027], [-4.393982, 9.193962, 3.09177], [0.875881, 5.322915, 3.630997], [-4.393236, 7.009918, 4.011858], [-6.113801, 7.369681, 13.095055], [-4.406065, 9.225371, 13.091972], [0.963225, 5.29061, 11.962505], [-4.392559, 6.966068, 11.551562], [0.922292, 3.077642, 11.01872], [-4.357094, 10.259929, 10.483891], [-6.144134, 6.429482, 9.865985], [-4.391409, 8.078274, 9.367002], [0.882252, 4.187772, 8.798316], [2.637779, 5.833679, 8.30492], [0.873654, 2.00744, 7.679089], [-4.394232, 9.189587, 7.131311], [0.877593, 5.31332, 6.601628], [-4.397032, 7.002385, 6.214186], [0.876984, 3.02684, 5.114957], [2.631627, 4.830558, 5.111924], [-2.739877, 5.294897, 14.222249], [2.656136, 6.915459, 14.628004], [-2.689557, 3.056782, 15.163945], [-0.888346, 4.735213, 15.732966], [-2.641896, 6.421689, 16.333037], [-0.877539, 2.520359, 16.788781], [-2.639866, 4.175657, 17.383108], [-0.878783, 5.839123, 17.924802], [0.880492, 6.414855, 0.321318], [-0.879023, 2.522363, 0.862487], [-2.635723, 4.191083, 1.437704], [2.633938, 5.836748, 1.930354], [0.878073, 7.561361, 2.54238], [-0.879487, 3.638056, 3.088354], [-2.635596, 5.323504, 3.632075], [-0.880228, 1.454675, 4.012436], [0.852366, 7.380883, 13.095493], [-0.882461, 3.807125, 13.094049], [-2.736776, 5.304591, 11.968156], [2.655579, 6.925217, 11.55792], [-2.687305, 3.063041, 11.028576], [-0.888268, 4.735772, 10.470022], [0.879187, 6.431855, 9.866287], [-0.877836, 2.530438, 9.398695], [-2.639932, 4.183296, 8.794301], [-0.8788, 5.823923, 8.304716], [0.880598, 7.560724, 7.680926], [-0.879229, 3.631302, 7.140743], [-2.635616, 5.313236, 6.597438], [-0.880693, 1.444507, 6.2158], [-2.636092, 3.027392, 5.114561], [-0.87857, 4.826083, 5.114665]]}, "relaxed_by_dft_angstrom": {"symbols": ["Co", "Co", "Co", "Co", "Co", "Co", "Co", "Co", "Co", "Co", "Co", "Co", "Co", "Co", "Co", "Co", "Co", "Co", "Co", "Co", "Co", "Co", "Co", "Co", "Co", "Co", "Co", "Co", "Co", "Co", "Co", "Co", "Co", "Co", "Co", "Co", "Co", "Co", "Co", "Co", "Co", "Co", "Co", "Co", "Co", "Co", "Co", "Co", "Co", "Co", "Co", "Co", "Co", "Co", "Co", "Co", "Co", "Co", "Co", "Co", "Co", "Co", "Co", "Co", "Co", "Co", "Co", "Co", "Co", "Co", "Co", "Co", "Co", "Co", "Co", "Co", "Co", "Co", "Co", "Co", "Co", "Cd", "Co", "Co", "Co", "Co", "Co", "Co", "Co", "Co", "Co", "Co", "Co", "Co", "Co", "Co"], "cell": [[3.5138, 5.555806, 0.0], [-7.0276, 5.555806, 0.0], [0.0, 1.111161, 18.178242]], "positions": [[-2.613069, 10.788776, 14.211261], [-0.903274, 6.91713, 14.594732], [-2.627919, 8.615417, 15.14891], [-4.411342, 4.698386, 15.725883], [-6.140363, 6.421614, 16.321987], [-0.883674, 8.056919, 16.809073], [-2.633634, 9.729538, 17.395904], [-4.394268, 5.845628, 17.933662], [-2.634505, 6.411465, 0.331692], [-0.878104, 8.077509, 0.870096], [-2.636651, 9.75062, 1.441296], [-0.877743, 5.836092, 1.929312], [-2.635537, 7.562547, 2.546921], [-0.880084, 9.194245, 3.09379], [-6.151413, 5.323841, 3.633691], [-0.878706, 7.009252, 4.011197], [-2.663023, 7.466659, 13.096071], [-0.866471, 9.213768, 13.092745], [-2.612255, 10.796049, 11.97925], [-0.903004, 6.922602, 11.59456], [-2.6265, 8.618391, 11.043998], [-4.411424, 4.696738, 10.474224], [-2.642051, 6.427624, 9.858955], [-0.883252, 8.064449, 9.378003], [-2.632481, 9.73408, 8.780272], [-4.39329, 5.829755, 8.294259], [-2.632196, 7.554279, 7.663664], [-0.876338, 9.186467, 7.130324], [-6.152034, 5.313787, 6.598149], [-0.871126, 7.00008, 6.214075], [-2.635546, 8.584823, 5.112861], [-4.393217, 4.835214, 5.112763], [0.965434, 5.275251, 14.227538], [-4.391141, 6.968565, 14.633556], [0.92302, 3.075496, 15.169608], [-4.360439, 10.263549, 15.714976], [0.876735, 6.419965, 16.316375], [-4.387971, 8.072201, 16.827257], [0.883991, 4.183411, 17.380971], [2.638465, 5.851808, 17.922049], [-6.152277, 6.41911, 0.322487], [-4.393672, 8.083011, 0.87335], [0.877808, 4.192413, 1.43644], [-4.393901, 5.838154, 1.931575], [0.876158, 2.006381, 2.546405], [-4.393306, 9.194418, 3.094161], [0.877405, 5.320593, 3.629688], [-4.392804, 7.011638, 4.011844], [-6.100896, 7.356735, 13.094713], [-4.404225, 9.244159, 13.09244], [0.963726, 5.280563, 11.962355], [-4.390605, 6.976126, 11.553754], [0.922036, 3.07766, 11.02099], [-4.358955, 10.260476, 10.486727], [-6.139922, 6.428067, 9.864967], [-4.388406, 8.079275, 9.359613], [0.882709, 4.186821, 8.79695], [2.637581, 5.834305, 8.308959], [0.872642, 2.005634, 7.677821], [-4.3953, 9.189637, 7.13033], [0.877478, 5.308615, 6.604828], [-4.397042, 7.004555, 6.215336], [0.875487, 3.026748, 5.116093], [2.631461, 4.832682, 5.112762], [-2.739568, 5.295575, 14.217634], [2.654688, 6.931425, 14.627321], [-2.686124, 3.060214, 15.161095], [-0.887726, 4.733891, 15.722581], [-2.643096, 6.419664, 16.327541], [-0.877879, 2.521148, 16.79998], [-2.64284, 4.176455, 17.383093], [-0.880701, 5.838867, 17.924156], [0.879201, 6.41347, 0.31896], [-0.879551, 2.523558, 0.863238], [-2.636166, 4.190228, 1.438634], [2.63355, 5.8374, 1.928933], [0.878144, 7.561268, 2.5452], [-0.878946, 3.637701, 3.092392], [-2.635034, 5.321408, 3.630476], [-0.880747, 1.454193, 4.012621], [0.844183, 7.359812, 13.095465], [-0.884405, 3.745554, 13.09595], [-2.737846, 5.302427, 11.971828], [2.654219, 6.935801, 11.560025], [-2.686456, 3.062228, 11.029252], [-0.88911, 4.7313, 10.476553], [0.874679, 6.425081, 9.871066], [-0.878903, 2.526704, 9.388027], [-2.643513, 4.181987, 8.793336], [-0.881541, 5.821569, 8.303838], [0.878474, 7.556668, 7.683709], [-0.881487, 3.630838, 7.13965], [-2.634601, 5.311154, 6.597003], [-0.884008, 1.444722, 6.216959], [-2.636076, 3.028742, 5.114179], [-0.876615, 4.830005, 5.114329]]}}, {"cell": "clean Σ5(100) twist boundary", "dft_version": "0.2.0", "k_mesh": [4, 4, 2], "energy_eV": -513145.8008726877, "stress_GPa": [[2.1205, -0.0032, 0.052], [-0.0032, 2.1253, -0.1039], [0.052, -0.1039, 0.7762]], "total_site_moment_bohr_magnetons": 195.7, "start_made_by": "relaxation in the learned potential PET-OMat", "start_angstrom": {"symbols": ["Co", "Co", "Co", "Co", "Co", "Co", "Co", "Co", "Co", "Co", "Co", "Co", "Co", "Co", "Co", "Co", "Co", "Co", "Co", "Co", "Co", "Co", "Co", "Co", "Co", "Co", "Co", "Co", "Co", "Co", "Co", "Co", "Co", "Co", "Co", "Co", "Co", "Co", "Co", "Co", "Co", "Co", "Co", "Co", "Co", "Co", "Co", "Co", "Co", "Co", "Co", "Co", "Co", "Co", "Co", "Co", "Co", "Co", "Co", "Co", "Co", "Co", "Co", "Co", "Co", "Co", "Co", "Co", "Co", "Co", "Co", "Co", "Co", "Co", "Co", "Co", "Co", "Co", "Co", "Co", "Co", "Co", "Co", "Co", "Co", "Co", "Co", "Co", "Co", "Co", "Co", "Co", "Co", "Co", "Co", "Co", "Co", "Co", "Co", "Co"], "cell": [[7.453895, -2.484632, 0.0], [2.484632, 7.453895, 0.0], [0.041411, -0.082821, 18.012229]], "positions": [[7.555285, 2.411191, 14.566749], [2.457577, 2.412761, 14.564645], [2.53662, 4.83325, 14.547994], [4.999454, 2.428413, 14.39701], [7.508661, -0.006897, 14.579157], [8.761604, 3.664341, 16.238944], [3.777966, 3.635213, 16.248772], [6.243269, 1.19243, 16.242713], [1.264661, 1.160509, 16.253542], [1.291151, 3.660859, 16.351185], [2.486001, 7.464932, 0.010518], [7.440442, 0.000803, 0.009139], [7.444361, 2.511895, 0.010707], [2.500426, 2.479785, 0.010321], [2.503322, 4.995065, 0.011922], [1.223394, 1.243916, 1.786878], [1.245772, 3.738006, 1.681547], [8.720062, 3.747938, 1.788441], [3.739682, 3.717143, 1.787354], [6.204811, 1.275381, 1.787699], [2.422438, 2.496818, 3.469056], [2.486878, 4.914631, 3.468794], [2.488417, 7.46432, 3.637353], [7.458682, 0.075435, 3.467399], [7.521989, 2.493816, 3.467871], [2.769241, 5.7717, 12.472725], [7.165768, -0.792041, 12.474829], [6.664953, 2.788164, 12.49148], [8.703415, 1.23207, 12.642464], [3.291428, 2.215989, 12.460317], [6.980185, 1.015601, 10.80053], [1.482067, 2.015431, 10.790702], [8.460918, 2.968712, 10.796761], [2.963584, 3.974241, 10.785932], [7.464391, -2.47404, 10.688289], [8.698516, 1.25148, 9.016727], [3.215246, 2.239615, 9.018106], [2.741839, 5.705359, 9.016538], [7.203685, -0.715155, 9.016925], [6.733015, 2.747258, 9.015323], [2.964139, 3.974005, 7.240367], [4.972838, 2.495453, 7.345698], [6.980726, 1.01503, 7.238804], [1.48323, 2.018467, 7.239891], [8.462793, 2.970995, 7.239546], [7.170519, -0.787765, 5.558189], [6.658802, 2.782363, 5.558451], [8.699477, 1.253781, 5.389892], [3.285895, 2.209428, 5.559846], [2.773953, 5.778308, 5.559375], [2.586021, -0.073441, 14.566749], [7.426841, 4.897393, 14.564645], [5.021252, -0.136013, 14.547994], [2.514822, 7.397676, 14.39701], [5.024029, 4.962367, 14.579157], [3.792341, 1.17971, 16.238944], [6.262598, -1.33405, 16.248772], [3.758637, 6.161694, 16.242713], [6.233924, 3.645141, 16.253542], [6.260415, 6.145491, 16.351185], [4.970633, 2.495669, 0.010518], [4.95581, 4.970066, 0.009139], [2.475097, 0.027263, 0.010707], [7.469689, 4.964416, 0.010321], [4.987954, 0.025801, 0.011922], [6.192657, 3.728548, 1.786878], [6.215035, 6.222638, 1.681547], [3.750799, 1.263307, 1.788441], [6.224313, -1.25212, 1.787354], [3.720179, 6.244645, 1.787699], [7.391701, 4.98145, 3.469056], [4.97151, -0.054632, 3.468794], [4.973049, 2.495057, 3.637353], [4.97405, 5.044698, 3.467399], [2.552725, 0.009185, 3.467871], [5.253872, 0.802436, 12.472725], [4.681136, 4.177223, 12.474829], [1.69569, 0.303532, 12.49148], [3.734152, -1.252562, 12.642464], [8.260691, 4.700621, 12.460317], [4.495553, 5.984865, 10.80053], [6.451331, 4.500063, 10.790702], [3.491655, 0.48408, 10.796761], [5.448216, -0.995022, 10.785932], [4.979759, 2.495223, 10.688289], [3.729253, -1.233151, 9.016727], [8.184509, 4.724247, 9.018106], [5.226471, 0.736095, 9.016538], [4.719053, 4.254109, 9.016925], [1.763752, 0.262626, 9.015323], [5.448771, -0.995259, 7.240367], [7.45747, -2.473811, 7.345698], [4.496095, 5.984294, 7.238804], [6.452494, 4.503098, 7.239891], [3.49353, 0.486364, 7.239546], [4.685887, 4.181498, 5.558189], [1.689539, 0.297731, 5.558451], [3.730213, -1.230851, 5.389892], [8.255159, 4.69406, 5.559846], [5.258585, 0.809045, 5.559375]]}, "relaxed_by_dft_angstrom": {"symbols": ["Co", "Co", "Co", "Co", "Co", "Co", "Co", "Co", "Co", "Co", "Co", "Co", "Co", "Co", "Co", "Co", "Co", "Co", "Co", "Co", "Co", "Co", "Co", "Co", "Co", "Co", "Co", "Co", "Co", "Co", "Co", "Co", "Co", "Co", "Co", "Co", "Co", "Co", "Co", "Co", "Co", "Co", "Co", "Co", "Co", "Co", "Co", "Co", "Co", "Co", "Co", "Co", "Co", "Co", "Co", "Co", "Co", "Co", "Co", "Co", "Co", "Co", "Co", "Co", "Co", "Co", "Co", "Co", "Co", "Co", "Co", "Co", "Co", "Co", "Co", "Co", "Co", "Co", "Co", "Co", "Co", "Co", "Co", "Co", "Co", "Co", "Co", "Co", "Co", "Co", "Co", "Co", "Co", "Co", "Co", "Co", "Co", "Co", "Co", "Co"], "cell": [[7.453895, -2.484632, 0.0], [2.484632, 7.453895, 0.0], [0.041411, -0.082821, 18.012229]], "positions": [[7.574829, 2.418711, 14.557733], [2.432145, 2.408647, 14.555177], [2.541164, 4.8124, 14.54188], [4.997622, 2.438359, 14.390403], [7.501468, 0.018266, 14.568661], [8.760157, 3.667073, 16.238679], [3.775393, 3.638, 16.252567], [6.242209, 1.196888, 16.241998], [1.262055, 1.164891, 16.256473], [1.288668, 3.663792, 16.35432], [2.48478, 7.466717, 0.010639], [7.432556, 0.006865, 0.010212], [7.447611, 2.520779, 0.010316], [2.496038, 2.474037, 0.010935], [2.510206, 4.99364, 0.011153], [1.222444, 1.245851, 1.785334], [1.245297, 3.739597, 1.678866], [8.720533, 3.748169, 1.787261], [3.738557, 3.717602, 1.785328], [6.205424, 1.27712, 1.787202], [2.399749, 2.491655, 3.476951], [2.492056, 4.89271, 3.477289], [2.486952, 7.46588, 3.64385], [7.45224, 0.099365, 3.477366], [7.544876, 2.500732, 3.477572], [2.786984, 5.782823, 12.481741], [7.147217, -0.809918, 12.484297], [6.650999, 2.804309, 12.497594], [8.710272, 1.224636, 12.649071], [3.307243, 2.195138, 12.470813], [6.981502, 1.012804, 10.800795], [1.482753, 2.0117, 10.786907], [8.463848, 2.965188, 10.797476], [2.965526, 3.969527, 10.783001], [7.465246, -2.477787, 10.685154], [8.699212, 1.249433, 9.016606], [3.215365, 2.22967, 9.017033], [2.750897, 5.702629, 9.016929], [7.196454, -0.715217, 9.016311], [6.736006, 2.75362, 9.016092], [2.965117, 3.972084, 7.241911], [4.973826, 2.494118, 7.348379], [6.981194, 1.015268, 7.239984], [1.482923, 2.017292, 7.241917], [8.464552, 2.970443, 7.240043], [7.152775, -0.802818, 5.550295], [6.644372, 2.799658, 5.549956], [8.699845, 1.251672, 5.383395], [3.301175, 2.189917, 5.549879], [2.793218, 5.792469, 5.549673], [2.605566, -0.06592, 14.557733], [7.401409, 4.893279, 14.555177], [5.025795, -0.156864, 14.54188], [2.51299, 7.407622, 14.390403], [5.016837, 4.987529, 14.568661], [3.790894, 1.182442, 16.238679], [6.260024, -1.331263, 16.252567], [3.757577, 6.166151, 16.241998], [6.231318, 3.649522, 16.256473], [6.257931, 6.148423, 16.35432], [4.969412, 2.497453, 0.010639], [4.947925, 4.976129, 0.010212], [2.478348, 0.036147, 0.010316], [7.465301, 4.958669, 0.010935], [4.994838, 0.024376, 0.011153], [6.191707, 3.730483, 1.785334], [6.21456, 6.224229, 1.678866], [3.751269, 1.263538, 1.787261], [6.223189, -1.251661, 1.785328], [3.720792, 6.246383, 1.787202], [7.369012, 4.976286, 3.476951], [4.976688, -0.076554, 3.477289], [4.971583, 2.496616, 3.64385], [4.967609, 5.068629, 3.477366], [2.575613, 0.016101, 3.477572], [5.271616, 0.813559, 12.481741], [4.662586, 4.159346, 12.484297], [1.681735, 0.319677, 12.497594], [3.741009, -1.259995, 12.649071], [8.276506, 4.679769, 12.470813], [4.49687, 5.982068, 10.800795], [6.452016, 4.496331, 10.786907], [3.494584, 0.480557, 10.797476], [5.450158, -0.999736, 10.783001], [4.980614, 2.491477, 10.685154], [3.729948, -1.235199, 9.016606], [8.184628, 4.714302, 9.017033], [5.235528, 0.733366, 9.016929], [4.711823, 4.254047, 9.016311], [1.766742, 0.268989, 9.016092], [5.449749, -0.99718, 7.241911], [7.458458, -2.475146, 7.348379], [4.496562, 5.984532, 7.239984], [6.452186, 4.501924, 7.241917], [3.495288, 0.485811, 7.240043], [4.668143, 4.166445, 5.550295], [1.675108, 0.315026, 5.549956], [3.730581, -1.232959, 5.383395], [8.270438, 4.674549, 5.549879], [5.27785, 0.823206, 5.549673]]}}, {"cell": "Σ5(100) twist boundary with one Cd", "site": "in place of one Co, with the grains slid, 12 neighbours at 2.63–2.68 Å and the next at 3.40", "energy_from_the_grain_eV": -0.851, "dft_version": "0.2.0", "k_mesh": [4, 4, 2], "energy_eV": -516281.6015697841, "stress_GPa": [[0.8751, -0.0036, 0.0487], [-0.0036, 0.8818, -0.0919], [0.0487, -0.0919, -0.6894]], "total_site_moment_bohr_magnetons": 192.99, "start_made_by": "relaxation in the learned potential PET-OMat", "start_angstrom": {"symbols": ["Co", "Co", "Co", "Co", "Co", "Co", "Co", "Co", "Co", "Co", "Co", "Co", "Co", "Co", "Co", "Co", "Co", "Co", "Co", "Co", "Co", "Co", "Co", "Co", "Co", "Co", "Co", "Co", "Co", "Co", "Co", "Co", "Co", "Co", "Co", "Co", "Co", "Co", "Co", "Co", "Co", "Co", "Co", "Co", "Co", "Co", "Co", "Co", "Co", "Co", "Co", "Co", "Co", "Co", "Co", "Co", "Co", "Co", "Co", "Co", "Co", "Co", "Co", "Co", "Co", "Co", "Co", "Co", "Co", "Co", "Co", "Co", "Co", "Co", "Co", "Co", "Co", "Co", "Co", "Co", "Co", "Co", "Co", "Co", "Co", "Co", "Co", "Co", "Co", "Co", "Co", "Co", "Co", "Co", "Co", "Co", "Co", "Co", "Co", "Cd"], "cell": [[7.453895, -2.484632, 0.0], [2.484632, 7.453895, 0.0], [0.041411, -0.082821, 18.012229]], "positions": [[7.029284, 2.107078, 14.543567], [1.993245, 2.179408, 14.394925], [2.048172, 4.695222, 14.580563], [4.575075, 2.174451, 14.565185], [6.920409, -0.293251, 14.558683], [8.226846, 3.43255, 16.240157], [3.251584, 3.398744, 16.256251], [5.763194, 0.934881, 16.350643], [0.80744, 0.940728, 16.239781], [0.792604, 3.391418, 16.250812], [1.982229, 7.237565, -0.008953], [6.961145, -0.240258, 0.008104], [6.974684, 2.269797, 0.008123], [1.984528, 2.24411, -0.001747], [1.980487, 4.728143, -0.011577], [0.761372, 1.006129, 1.761953], [0.769579, 3.47289, 1.760401], [8.205767, 3.507585, 1.761136], [3.215923, 3.495665, 1.759146], [5.718906, 1.008901, 1.710854], [1.967434, 2.244935, 3.611026], [2.021828, 4.756265, 3.472432], [2.033241, 7.193613, 3.470312], [6.948087, -0.25626, 3.412338], [7.027132, 2.252447, 3.411907], [3.255344, 5.967191, 12.669125], [7.745457, -0.530118, 12.483026], [7.22719, 3.05779, 12.492365], [9.159117, 1.440792, 12.496178], [3.700563, 2.521502, 12.515656], [7.436316, 1.243126, 10.804232], [2.000256, 2.247413, 10.715166], [8.975253, 3.249526, 10.831636], [3.475487, 4.253945, 10.81825], [7.963101, -2.252292, 10.824613], [9.1917, 1.528761, 9.046789], [3.739011, 2.500057, 9.046796], [3.242708, 5.974295, 9.047622], [7.695924, -0.495084, 9.05088], [7.224744, 2.997122, 9.050244], [3.443265, 4.262368, 7.266876], [5.469631, 2.783862, 7.339315], [7.495336, 1.260666, 7.339141], [1.992787, 2.249986, 7.370864], [8.976219, 3.285894, 7.265233], [7.854763, -0.627454, 5.511962], [7.328027, 3.180015, 5.510235], [9.080869, 1.465764, 5.559842], [3.581669, 2.613109, 5.507059], [3.251989, 5.993981, 5.382803], [2.061213, -0.375665, 14.545279], [6.962629, 4.664161, 14.394899], [4.533393, -0.271365, 14.578144], [2.088114, 7.144702, 14.56752], [4.438507, 4.675426, 14.560578], [3.262167, 0.949651, 16.241044], [5.734194, -1.565688, 16.257099], [3.278929, 5.904204, 16.343584], [5.778127, 3.421059, 16.240183], [5.766768, 5.878126, 16.250793], [4.46553, 2.26372, 0.007411], [4.475188, 4.724251, -0.007736], [2.010049, -0.216091, -0.007634], [6.953501, 4.72846, -0.001604], [4.469832, -0.242346, 0.004883], [5.737064, 3.51597, 1.763202], [5.71355, 5.964018, 1.759706], [3.211184, 1.029782, 1.762067], [5.693846, -1.498678, 1.759116], [3.233555, 5.978101, 1.670336], [6.937458, 4.729362, 3.610931], [4.437311, -0.253194, 3.409227], [4.477304, 2.293217, 3.406845], [4.423496, 4.782708, 3.476219], [1.988038, -0.272777, 3.474863], [5.740211, 0.998576, 12.661111], [5.261315, 4.435521, 12.484296], [2.26188, 0.573859, 12.493738], [4.193045, -1.043785, 12.494483], [8.669678, 5.009841, 12.517237], [4.949837, 6.214554, 10.817279], [6.96953, 4.731955, 10.715084], [4.004842, 0.767209, 10.818825], [5.957837, -0.716352, 10.805664], [5.480518, 2.71836, 10.811494], [4.217635, -0.975065, 9.050053], [8.728053, 4.97978, 9.044904], [5.727443, 1.005366, 9.03663], [5.191558, 4.478853, 9.047794], [2.250656, 0.492993, 9.047789], [5.973267, -0.76859, 7.34009], [7.998399, -2.248386, 7.267219], [4.949045, 6.185394, 7.266205], [6.962198, 4.735637, 7.371667], [3.945658, 0.756431, 7.33764], [5.242675, 4.356391, 5.559574], [2.345765, 0.56818, 5.556844], [4.099241, -1.146057, 5.512254], [8.677681, 5.085538, 5.554112], [5.738319, 1.023425, 5.35012]]}, "relaxed_by_dft_angstrom": {"symbols": ["Co", "Co", "Co", "Co", "Co", "Co", "Co", "Co", "Co", "Co", "Co", "Co", "Co", "Co", "Co", "Co", "Co", "Co", "Co", "Co", "Co", "Co", "Co", "Co", "Co", "Co", "Co", "Co", "Co", "Co", "Co", "Co", "Co", "Co", "Co", "Co", "Co", "Co", "Co", "Co", "Co", "Co", "Co", "Co", "Co", "Co", "Co", "Co", "Co", "Co", "Co", "Co", "Co", "Co", "Co", "Co", "Co", "Co", "Co", "Co", "Co", "Co", "Co", "Co", "Co", "Co", "Co", "Co", "Co", "Co", "Co", "Co", "Co", "Co", "Co", "Co", "Co", "Co", "Co", "Co", "Co", "Co", "Co", "Co", "Co", "Co", "Co", "Co", "Co", "Co", "Co", "Co", "Co", "Co", "Co", "Co", "Co", "Co", "Co", "Cd"], "cell": [[7.453895, -2.484632, 0.0], [2.484632, 7.453895, 0.0], [0.041411, -0.082821, 18.012229]], "positions": [[7.014082, 2.089051, 14.550342], [2.014338, 2.191773, 14.394488], [2.035986, 4.739798, 14.577358], [4.592162, 2.177576, 14.566916], [6.908739, -0.317682, 14.563101], [8.23031, 3.43843, 16.24049], [3.251833, 3.406108, 16.252772], [5.761796, 0.937215, 16.351302], [0.809661, 0.941472, 16.23808], [0.793348, 3.395312, 16.250588], [1.986218, 7.245907, -0.007317], [6.965535, -0.248831, 0.006706], [6.980027, 2.263393, 0.00745], [1.989646, 2.256402, -0.001536], [1.969893, 4.738936, -0.007777], [0.766904, 1.009498, 1.76166], [0.772491, 3.476044, 1.757381], [8.207044, 3.516933, 1.763069], [3.214887, 3.502079, 1.762381], [5.71785, 1.013496, 1.689793], [1.991456, 2.252996, 3.615616], [2.003231, 4.801232, 3.473401], [2.053049, 7.212887, 3.47217], [6.935156, -0.266632, 3.404678], [6.996311, 2.22744, 3.405863], [3.244027, 5.949651, 12.669818], [7.777557, -0.535943, 12.483445], [7.256596, 3.047921, 12.492679], [9.135505, 1.43208, 12.499046], [3.673185, 2.550893, 12.510393], [7.436607, 1.236285, 10.80039], [1.999121, 2.2445, 10.714689], [8.970695, 3.24758, 10.826891], [3.472554, 4.249318, 10.815897], [7.965373, -2.25287, 10.822231], [9.188302, 1.52323, 9.051112], [3.738549, 2.509477, 9.050071], [3.233729, 5.969773, 9.041623], [7.704115, -0.507189, 9.052247], [7.227871, 2.984873, 9.051429], [3.450876, 4.258371, 7.268196], [5.469114, 2.767139, 7.323468], [7.483449, 1.253467, 7.324246], [1.991827, 2.24556, 7.36946], [8.974458, 3.270756, 7.267417], [7.852675, -0.612942, 5.522682], [7.332768, 3.137549, 5.5249], [9.084988, 1.451549, 5.560963], [3.584741, 2.61755, 5.525699], [3.237326, 5.979004, 5.379294], [2.044692, -0.392712, 14.551272], [6.983731, 4.676224, 14.394498], [4.520389, -0.226702, 14.576324], [2.104487, 7.146936, 14.568085], [4.426861, 4.651663, 14.564006], [3.263724, 0.955253, 16.241504], [5.734908, -1.560215, 16.253931], [3.277405, 5.906493, 16.343578], [5.780392, 3.423489, 16.238902], [5.765388, 5.881476, 16.249531], [4.470395, 2.276325, 0.006277], [4.480401, 4.71989, -0.006718], [2.011182, -0.221655, -0.005952], [6.958717, 4.740913, -0.001578], [4.454893, -0.230931, 0.00575], [5.740466, 3.521087, 1.758072], [5.714329, 5.964442, 1.761202], [3.211179, 1.036802, 1.759019], [5.694828, -1.494093, 1.757969], [3.233296, 5.9829, 1.668488], [6.960187, 4.737387, 3.615671], [4.437203, -0.203811, 3.407301], [4.50461, 2.293128, 3.40851], [4.415331, 4.752626, 3.47134], [1.977561, -0.291216, 3.470048], [5.729051, 0.980712, 12.663444], [5.292362, 4.430429, 12.484371], [2.290175, 0.562338, 12.493152], [4.169619, -1.053417, 12.497738], [8.643713, 5.038575, 12.511192], [4.95299, 6.207859, 10.81091], [6.968236, 4.728702, 10.714627], [4.002867, 0.765184, 10.816438], [5.955013, -0.718888, 10.805044], [5.483133, 2.715095, 10.812135], [4.211935, -0.979633, 9.051247], [8.725761, 4.986716, 9.050294], [5.718344, 1.000593, 9.042721], [5.20128, 4.468819, 9.052327], [2.251751, 0.482913, 9.052097], [5.970845, -0.761658, 7.323709], [7.988308, -2.251719, 7.270225], [4.949233, 6.187745, 7.270972], [6.961229, 4.730167, 7.37007], [3.955095, 0.751789, 7.323352], [5.27034, 4.369902, 5.560908], [2.35399, 0.555062, 5.562441], [4.103872, -1.129466, 5.524615], [8.651307, 5.089773, 5.563334], [5.719187, 1.004009, 5.359341]]}}], "run_times": ["r²SCAN equation of state in the DFT code (1 atoms): 20 s on 16 vCPUs (Intel Xeon).", "vibrations with the learned potential PET-OMat (108 atoms): 93 s on 16 vCPUs (AMD EPYC).", "search for sites, and vibrations, with the learned potential PET-OMat, 4 runs (88 to 108 atoms): 79 to 182 s each on 16 vCPUs (AMD EPYC, Intel Xeon).", "r²SCAN relaxation, 2 runs (108 atoms): 507 to 908 s each on 16 vCPUs (AMD EPYC).", "search for the boundary's structure with the learned potential PET-OMat, 3 runs (88 to 100 atoms): 51 to 63 s each on 16 vCPUs (AMD EPYC).", "r²SCAN relaxation, 7 runs (88 to 100 atoms): 666 to 4,279 s each on 60 vCPUs (AMD EPYC, Intel Xeon)."]}